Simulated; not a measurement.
{"series": "Added H atoms in amorphous In–Ga–Zn oxides with Ga:Zn = 2:1", "what_changes": "In's share of the cations, and the rate of cooling where the members' names differ in it", "about": "These values are gathered from the members' own records, and the series may have further members that aren't given here. A pair of members is compared in the methods that have both. The methods disagree on it if two put it in opposite orders, each by more than any stated margin, and it's otherwise too close to tell if one is within that margin. Signs are counted likewise. A percentage is null where the mean size is within the margin. Agreement between methods doesn't show that they're right.", "quantities": [{"quantity": "the share of sites that aren't at charge +1 with the Fermi level at the conduction edge, before any hop, in %", "methods_and_checks": ["Plane-wave PAW DFT, in periodic amorphous cells of about 72 metal atoms that a learned potential quenched and r²SCAN relaxed. r²SCAN found the structures, and the hybrids are single points there. DD-PBE0 has 1/ε∞ of exact exchange, and HISS is a double range-separated hybrid. \"HSE06, relaxed\" is no single point, but has each structure converged again in HSE06. At each charge DFT relaxed starting structures about the site, and for a full shell that stayed there a learned potential proposed more. The lowest form at the site was taken, which needn't be the lowest in the cell. Where hops were searched, it then settled, step by step, into any lower minimum that it reaches with its electrons kept, either over less than 0.2 eV or, if that minimum is no hop away, by a way no higher than its lowest hop. Values are for the settled form unless they say otherwise. H was searched throughout one sphere, of radius 3.5 Å about an O, so its forms lie at different places. At +1 it's a hydroxyl. At −1 it was searched as H⁻ on metal, and separately as a hydroxyl beside two electrons that metals trap within 4.2 Å of the H, and a level takes the lower of those in each method unless it says otherwise. That second search mostly began by drawing two metals together as the O between them made way. It had no learned potential, hops or settling, so how fast its form arises is unknown, and charge 0 wasn't started from it. A formation energy has the Fermi level at the conduction edge, counts O from ½O₂ and H from ½H₂ at rest, and has Kumagai and Oba's correction for a charge's images. A level (q/q′) is the Fermi level at which those charges tie. Levels are counted from the same method's conduction edge in the perfect cell, with its atoms at rest, so a negative one is in the gap and a positive one in the band. A site that traps nothing in r²SCAN counts as a donor in the hybrids too, in which no search was made. From each method's conduction edge, 29 levels lay on average 0.57 eV higher in r²SCAN than in the RPA with G₀W₀'s edge, and 0.40 higher in HSE06 (19 and 14% of G₀W₀'s gap). DD-PBE0's and HISS's differed from the RPA's by 2 and 5% of it (root mean squares), though their gaps are 17% wider. In a larger sample r²SCAN's offset from the RPA was about 60% greater in Ga₂O₃ than in In-rich films, and HSE06's 35% (from seven and eight levels), so both probably understate a fall in levels with Ga. Shallow forms may ionise in a larger cell, and are commonest in films with little Ga. We found no measured thermodynamic level or formation energy of this defect in an amorphous film, so those and their trends with composition are unchecked. r²SCAN and HSE06 make H a shallow donor in crystalline ZnO, In₂O₃ and β-Ga₂O₃, as H or muonium is observed to be, while DD-PBE0 and HISS put its (+1/−1) level 0.3 eV under β-Ga₂O₃'s conduction edge. In dense amorphous InGaZnO₄ each method makes the lowest H⁺ stabler than the lowest H⁻ up to the conduction edge, in all eight cells, and in HSE06 no neutral atom was stable at any of 58 sites, as measured carriers and muons imply. A hydroxyl beside two trapped electrons, which was searched after that check, is stabler than the cell's lowest H⁺ at the edge in one of them in DD-PBE0 and HISS, and in none in r²SCAN or HSE06. With no bar set, H⁻'s filled level there (at the 50 or so sites where it stood out from the valence band) was on average 27% shallower in HSE06 than a measured state that grows with H but may be OH's, and 3 to 6% deeper in HISS and DD-PBE0. Five of hydrogen's harmonic wavenumbers in crystalline ZnO and In₂O₃ were 5.3% from measured ones in r²SCAN (root mean square, with the stretches' anharmonicity taken out), which just misses our bar of 5%. HSE06's gap of amorphous InGaZnO₄ is 21% under measured ones, and DD-PBE0's and HISS's are 8 to 9% over."], "members": [{"member": "In:Ga:Zn = 0:2:1, cooled at 10 K/ps", "note": "Of 32 sites.", "r²SCAN": 0.0, "HSE06": 22.0, "DD-PBE0": 97.0, "HISS": 88.0}, {"member": "In:Ga:Zn = 1:2:1, cooled at 10 K/ps", "note": "Of 32 sites.", "r²SCAN": 0.0, "HSE06": 6.0, "DD-PBE0": 44.0, "HISS": 16.0}, {"member": "In:Ga:Zn = 2:2:1, cooled at 10 K/ps", "note": "Of 32 sites.", "r²SCAN": 0.0, "HSE06": 0.0, "DD-PBE0": 16.0, "HISS": 12.0}, {"member": "In:Ga:Zn = 3:2:1, cooled at 10 K/ps", "note": "Of 32 sites.", "r²SCAN": 0.0, "HSE06": 0.0, "DD-PBE0": 6.0, "HISS": 3.0}], "agreement": {"margin": 12.0, "all methods": {"on_each_member's_sign": {"agree": 0, "disagree": 0, "too_close_to_tell": 4}, "on_each_pair's_order": {"agree": 0, "disagree": 0, "too_close_to_tell": 6}}, "HSE06 against r²SCAN": {"on_each_member's_sign": {"agree": 0, "disagree": 0, "too_close_to_tell": 4}, "on_each_pair's_order": {"agree": 0, "disagree": 0, "too_close_to_tell": 6}, "mean_difference": 7.0, "mean_absolute_difference_as_percent_of_the_mean_size": null, "mean_absolute_difference_in_changes_between_members_as_percent_of_their_mean_size": null}, "DD-PBE0 against r²SCAN": {"on_each_member's_sign": {"agree": 0, "disagree": 0, "too_close_to_tell": 4}, "on_each_pair's_order": {"agree": 0, "disagree": 0, "too_close_to_tell": 6}, "mean_difference": 40.8, "mean_absolute_difference_as_percent_of_the_mean_size": null, "mean_absolute_difference_in_changes_between_members_as_percent_of_their_mean_size": null}, "HISS against r²SCAN": {"on_each_member's_sign": {"agree": 0, "disagree": 0, "too_close_to_tell": 4}, "on_each_pair's_order": {"agree": 0, "disagree": 0, "too_close_to_tell": 6}, "mean_difference": 29.8, "mean_absolute_difference_as_percent_of_the_mean_size": null, "mean_absolute_difference_in_changes_between_members_as_percent_of_their_mean_size": null}}}, {"quantity": "the mean over sites of the level (+1/−1) from the conduction edge, in eV", "methods_and_checks": ["Plane-wave PAW DFT, in periodic amorphous cells of about 72 metal atoms that a learned potential quenched and r²SCAN relaxed. r²SCAN found the structures, and the hybrids are single points there. DD-PBE0 has 1/ε∞ of exact exchange, and HISS is a double range-separated hybrid. \"HSE06, relaxed\" is no single point, but has each structure converged again in HSE06. At each charge DFT relaxed starting structures about the site, and for a full shell that stayed there a learned potential proposed more. The lowest form at the site was taken, which needn't be the lowest in the cell. Where hops were searched, it then settled, step by step, into any lower minimum that it reaches with its electrons kept, either over less than 0.2 eV or, if that minimum is no hop away, by a way no higher than its lowest hop. Values are for the settled form unless they say otherwise. H was searched throughout one sphere, of radius 3.5 Å about an O, so its forms lie at different places. At +1 it's a hydroxyl. At −1 it was searched as H⁻ on metal, and separately as a hydroxyl beside two electrons that metals trap within 4.2 Å of the H, and a level takes the lower of those in each method unless it says otherwise. That second search mostly began by drawing two metals together as the O between them made way. It had no learned potential, hops or settling, so how fast its form arises is unknown, and charge 0 wasn't started from it. A formation energy has the Fermi level at the conduction edge, counts O from ½O₂ and H from ½H₂ at rest, and has Kumagai and Oba's correction for a charge's images. A level (q/q′) is the Fermi level at which those charges tie. Levels are counted from the same method's conduction edge in the perfect cell, with its atoms at rest, so a negative one is in the gap and a positive one in the band. A site that has no such form, as one that traps nothing, has no value. Two sites of a cell that give the same values, as where they lead to one form, count once. The methods share their sites, so they can agree on a difference that is only the sites' scatter, and the margin is only about one standard error of a difference. From each method's conduction edge, 29 levels lay on average 0.57 eV higher in r²SCAN than in the RPA with G₀W₀'s edge, and 0.40 higher in HSE06 (19 and 14% of G₀W₀'s gap). DD-PBE0's and HISS's differed from the RPA's by 2 and 5% of it (root mean squares), though their gaps are 17% wider. In a larger sample r²SCAN's offset from the RPA was about 60% greater in Ga₂O₃ than in In-rich films, and HSE06's 35% (from seven and eight levels), so both probably understate a fall in levels with Ga. Shallow forms may ionise in a larger cell, and are commonest in films with little Ga. We found no measured thermodynamic level or formation energy of this defect in an amorphous film, so those and their trends with composition are unchecked. r²SCAN and HSE06 make H a shallow donor in crystalline ZnO, In₂O₃ and β-Ga₂O₃, as H or muonium is observed to be, while DD-PBE0 and HISS put its (+1/−1) level 0.3 eV under β-Ga₂O₃'s conduction edge. In dense amorphous InGaZnO₄ each method makes the lowest H⁺ stabler than the lowest H⁻ up to the conduction edge, in all eight cells, and in HSE06 no neutral atom was stable at any of 58 sites, as measured carriers and muons imply. A hydroxyl beside two trapped electrons, which was searched after that check, is stabler than the cell's lowest H⁺ at the edge in one of them in DD-PBE0 and HISS, and in none in r²SCAN or HSE06. With no bar set, H⁻'s filled level there (at the 50 or so sites where it stood out from the valence band) was on average 27% shallower in HSE06 than a measured state that grows with H but may be OH's, and 3 to 6% deeper in HISS and DD-PBE0. Five of hydrogen's harmonic wavenumbers in crystalline ZnO and In₂O₃ were 5.3% from measured ones in r²SCAN (root mean square, with the stretches' anharmonicity taken out), which just misses our bar of 5%. HSE06's gap of amorphous InGaZnO₄ is 21% under measured ones, and DD-PBE0's and HISS's are 8 to 9% over."], "members": [{"member": "In:Ga:Zn = 0:2:1, cooled at 10 K/ps", "note": "Over 31 of 32 sites, with a standard error of about 0.03.", "r²SCAN": 0.39, "HSE06": 0.15, "DD-PBE0": -0.37, "HISS": -0.15, "HSE06, relaxed": 0.13}, {"member": "In:Ga:Zn = 1:2:1, cooled at 10 K/ps", "note": "Over 32 of 32 sites, with a standard error of about 0.04. At 8 of those 32 sites it rests on a form that is shallow in r²SCAN, with a filled level over the conduction edge or within 0.3 eV of it, and half or more of such forms ionised in a larger cell.", "r²SCAN": 0.7, "HSE06": 0.5, "DD-PBE0": 0.07, "HISS": 0.19, "HSE06, relaxed": 0.46}, {"member": "In:Ga:Zn = 2:2:1, cooled at 10 K/ps", "note": "Over 30 of 32 sites, with a standard error of about 0.04. At 8 of those 30 sites it rests on a form that is shallow in r²SCAN, with a filled level over the conduction edge or within 0.3 eV of it, and half or more of such forms ionised in a larger cell.", "r²SCAN": 0.83, "HSE06": 0.64, "DD-PBE0": 0.25, "HISS": 0.36, "HSE06, relaxed": 0.6}, {"member": "In:Ga:Zn = 3:2:1, cooled at 10 K/ps", "note": "Over 31 of 32 sites, with a standard error of about 0.04. At 15 of those 31 sites it rests on a form that is shallow in r²SCAN, with a filled level over the conduction edge or within 0.3 eV of it, and half or more of such forms ionised in a larger cell.", "r²SCAN": 0.88, "HSE06": 0.7, "DD-PBE0": 0.35, "HISS": 0.4, "HSE06, relaxed": 0.65}], "agreement": {"margin": 0.06, "all methods": {"on_each_member's_sign": {"agree": 3, "disagree": 1}, "on_each_pair's_order": {"agree": 5, "disagree": 0, "too_close_to_tell": 1}}, "HSE06 against r²SCAN": {"on_each_member's_sign": {"agree": 4, "disagree": 0}, "on_each_pair's_order": {"agree": 5, "disagree": 0, "too_close_to_tell": 1}, "mean_difference": -0.202, "mean_absolute_difference_as_percent_of_the_mean_size": 28.9, "mean_absolute_difference_in_changes_between_members_as_percent_of_their_mean_size": 11.9}, "DD-PBE0 against r²SCAN": {"on_each_member's_sign": {"agree": 3, "disagree": 1}, "on_each_pair's_order": {"agree": 5, "disagree": 0, "too_close_to_tell": 1}, "mean_difference": -0.625, "mean_absolute_difference_as_percent_of_the_mean_size": 89.3, "mean_absolute_difference_in_changes_between_members_as_percent_of_their_mean_size": 46.2}, "HISS against r²SCAN": {"on_each_member's_sign": {"agree": 3, "disagree": 1}, "on_each_pair's_order": {"agree": 5, "disagree": 0, "too_close_to_tell": 1}, "mean_difference": -0.5, "mean_absolute_difference_as_percent_of_the_mean_size": 71.4, "mean_absolute_difference_in_changes_between_members_as_percent_of_their_mean_size": 15.0}, "HSE06, relaxed against r²SCAN": {"on_each_member's_sign": {"agree": 4, "disagree": 0}, "on_each_pair's_order": {"agree": 5, "disagree": 0, "too_close_to_tell": 1}, "mean_difference": -0.24, "mean_absolute_difference_as_percent_of_the_mean_size": 34.3, "mean_absolute_difference_in_changes_between_members_as_percent_of_their_mean_size": 6.3}}}, {"quantity": "the mean over sites of the level (+1/−1) from the conduction edge once each charge has made the most downhill of its lowest few hops, if any, in eV", "methods_and_checks": ["Plane-wave PAW DFT, in periodic amorphous cells of about 72 metal atoms that a learned potential quenched and r²SCAN relaxed. r²SCAN found the structures, and the hybrids are single points there. DD-PBE0 has 1/ε∞ of exact exchange, and HISS is a double range-separated hybrid. \"HSE06, relaxed\" is no single point, but has each structure converged again in HSE06. At each charge DFT relaxed starting structures about the site, and for a full shell that stayed there a learned potential proposed more. The lowest form at the site was taken, which needn't be the lowest in the cell. Where hops were searched, it then settled, step by step, into any lower minimum that it reaches with its electrons kept, either over less than 0.2 eV or, if that minimum is no hop away, by a way no higher than its lowest hop. Values are for the settled form unless they say otherwise. H was searched throughout one sphere, of radius 3.5 Å about an O, so its forms lie at different places. At +1 it's a hydroxyl. At −1 it was searched as H⁻ on metal, and separately as a hydroxyl beside two electrons that metals trap within 4.2 Å of the H, and a level takes the lower of those in each method unless it says otherwise. That second search mostly began by drawing two metals together as the O between them made way. It had no learned potential, hops or settling, so how fast its form arises is unknown, and charge 0 wasn't started from it. A formation energy has the Fermi level at the conduction edge, counts O from ½O₂ and H from ½H₂ at rest, and has Kumagai and Oba's correction for a charge's images. A level (q/q′) is the Fermi level at which those charges tie. Levels are counted from the same method's conduction edge in the perfect cell, with its atoms at rest, so a negative one is in the gap and a positive one in the band. A site that has no such form, as one that traps nothing, has no value. Two sites of a cell that give the same values, as where they lead to one form, count once. The methods share their sites, so they can agree on a difference that is only the sites' scatter, and the margin is only about one standard error of a difference. From each method's conduction edge, 29 levels lay on average 0.57 eV higher in r²SCAN than in the RPA with G₀W₀'s edge, and 0.40 higher in HSE06 (19 and 14% of G₀W₀'s gap). DD-PBE0's and HISS's differed from the RPA's by 2 and 5% of it (root mean squares), though their gaps are 17% wider. In a larger sample r²SCAN's offset from the RPA was about 60% greater in Ga₂O₃ than in In-rich films, and HSE06's 35% (from seven and eight levels), so both probably understate a fall in levels with Ga. Shallow forms may ionise in a larger cell, and are commonest in films with little Ga. We found no measured thermodynamic level or formation energy of this defect in an amorphous film, so those and their trends with composition are unchecked. r²SCAN and HSE06 make H a shallow donor in crystalline ZnO, In₂O₃ and β-Ga₂O₃, as H or muonium is observed to be, while DD-PBE0 and HISS put its (+1/−1) level 0.3 eV under β-Ga₂O₃'s conduction edge. In dense amorphous InGaZnO₄ each method makes the lowest H⁺ stabler than the lowest H⁻ up to the conduction edge, in all eight cells, and in HSE06 no neutral atom was stable at any of 58 sites, as measured carriers and muons imply. A hydroxyl beside two trapped electrons, which was searched after that check, is stabler than the cell's lowest H⁺ at the edge in one of them in DD-PBE0 and HISS, and in none in r²SCAN or HSE06. With no bar set, H⁻'s filled level there (at the 50 or so sites where it stood out from the valence band) was on average 27% shallower in HSE06 than a measured state that grows with H but may be OH's, and 3 to 6% deeper in HISS and DD-PBE0. Five of hydrogen's harmonic wavenumbers in crystalline ZnO and In₂O₃ were 5.3% from measured ones in r²SCAN (root mean square, with the stretches' anharmonicity taken out), which just misses our bar of 5%. HSE06's gap of amorphous InGaZnO₄ is 21% under measured ones, and DD-PBE0's and HISS's are 8 to 9% over."], "members": [{"member": "In:Ga:Zn = 0:2:1, cooled at 10 K/ps", "note": "Over 31 of 32 sites, with a standard error of about 0.04.", "r²SCAN": 0.4, "HSE06": 0.17, "DD-PBE0": -0.36, "HISS": -0.13, "HSE06, relaxed": 0.14}, {"member": "In:Ga:Zn = 1:2:1, cooled at 10 K/ps", "note": "Over 32 of 32 sites, with a standard error of about 0.04. At 8 of those 32 sites it rests on a form that is shallow in r²SCAN, with a filled level over the conduction edge or within 0.3 eV of it, and half or more of such forms ionised in a larger cell.", "r²SCAN": 0.71, "HSE06": 0.51, "DD-PBE0": 0.08, "HISS": 0.2, "HSE06, relaxed": 0.47}, {"member": "In:Ga:Zn = 2:2:1, cooled at 10 K/ps", "note": "Over 30 of 32 sites, with a standard error of about 0.04. At 8 of those 30 sites it rests on a form that is shallow in r²SCAN, with a filled level over the conduction edge or within 0.3 eV of it, and half or more of such forms ionised in a larger cell.", "r²SCAN": 0.84, "HSE06": 0.65, "DD-PBE0": 0.25, "HISS": 0.36, "HSE06, relaxed": 0.6}, {"member": "In:Ga:Zn = 3:2:1, cooled at 10 K/ps", "note": "Over 31 of 32 sites, with a standard error of about 0.03. At 15 of those 31 sites it rests on a form that is shallow in r²SCAN, with a filled level over the conduction edge or within 0.3 eV of it, and half or more of such forms ionised in a larger cell.", "r²SCAN": 0.89, "HSE06": 0.72, "DD-PBE0": 0.36, "HISS": 0.42, "HSE06, relaxed": 0.67}], "agreement": {"margin": 0.06, "all methods": {"on_each_member's_sign": {"agree": 3, "disagree": 1}, "on_each_pair's_order": {"agree": 5, "disagree": 0, "too_close_to_tell": 1}}, "HSE06 against r²SCAN": {"on_each_member's_sign": {"agree": 4, "disagree": 0}, "on_each_pair's_order": {"agree": 5, "disagree": 0, "too_close_to_tell": 1}, "mean_difference": -0.197, "mean_absolute_difference_as_percent_of_the_mean_size": 27.8, "mean_absolute_difference_in_changes_between_members_as_percent_of_their_mean_size": 11.9}, "DD-PBE0 against r²SCAN": {"on_each_member's_sign": {"agree": 3, "disagree": 1}, "on_each_pair's_order": {"agree": 5, "disagree": 0, "too_close_to_tell": 1}, "mean_difference": -0.627, "mean_absolute_difference_as_percent_of_the_mean_size": 88.4, "mean_absolute_difference_in_changes_between_members_as_percent_of_their_mean_size": 45.6}, "HISS against r²SCAN": {"on_each_member's_sign": {"agree": 3, "disagree": 1}, "on_each_pair's_order": {"agree": 5, "disagree": 0, "too_close_to_tell": 1}, "mean_difference": -0.497, "mean_absolute_difference_as_percent_of_the_mean_size": 70.1, "mean_absolute_difference_in_changes_between_members_as_percent_of_their_mean_size": 13.1}, "HSE06, relaxed against r²SCAN": {"on_each_member's_sign": {"agree": 4, "disagree": 0}, "on_each_pair's_order": {"agree": 5, "disagree": 0, "too_close_to_tell": 1}, "mean_difference": -0.24, "mean_absolute_difference_as_percent_of_the_mean_size": 33.8, "mean_absolute_difference_in_changes_between_members_as_percent_of_their_mean_size": 7.5}}}, {"quantity": "the mean over sites of the formation energy at charge +1, in eV", "methods_and_checks": ["Plane-wave PAW DFT, in periodic amorphous cells of about 72 metal atoms that a learned potential quenched and r²SCAN relaxed. r²SCAN found the structures, and the hybrids are single points there. DD-PBE0 has 1/ε∞ of exact exchange, and HISS is a double range-separated hybrid. \"HSE06, relaxed\" is no single point, but has each structure converged again in HSE06. At each charge DFT relaxed starting structures about the site, and for a full shell that stayed there a learned potential proposed more. The lowest form at the site was taken, which needn't be the lowest in the cell. Where hops were searched, it then settled, step by step, into any lower minimum that it reaches with its electrons kept, either over less than 0.2 eV or, if that minimum is no hop away, by a way no higher than its lowest hop. Values are for the settled form unless they say otherwise. H was searched throughout one sphere, of radius 3.5 Å about an O, so its forms lie at different places. At +1 it's a hydroxyl. At −1 it was searched as H⁻ on metal, and separately as a hydroxyl beside two electrons that metals trap within 4.2 Å of the H, and a level takes the lower of those in each method unless it says otherwise. That second search mostly began by drawing two metals together as the O between them made way. It had no learned potential, hops or settling, so how fast its form arises is unknown, and charge 0 wasn't started from it. A formation energy has the Fermi level at the conduction edge, counts O from ½O₂ and H from ½H₂ at rest, and has Kumagai and Oba's correction for a charge's images. A level (q/q′) is the Fermi level at which those charges tie. Levels are counted from the same method's conduction edge in the perfect cell, with its atoms at rest, so a negative one is in the gap and a positive one in the band. A site that has no such form, as one that traps nothing, has no value. Two sites of a cell that give the same values, as where they lead to one form, count once. The methods share their sites, so they can agree on a difference that is only the sites' scatter, and the margin is only about one standard error of a difference. From each method's conduction edge, 29 levels lay on average 0.57 eV higher in r²SCAN than in the RPA with G₀W₀'s edge, and 0.40 higher in HSE06 (19 and 14% of G₀W₀'s gap). DD-PBE0's and HISS's differed from the RPA's by 2 and 5% of it (root mean squares), though their gaps are 17% wider. In a larger sample r²SCAN's offset from the RPA was about 60% greater in Ga₂O₃ than in In-rich films, and HSE06's 35% (from seven and eight levels), so both probably understate a fall in levels with Ga. Shallow forms may ionise in a larger cell, and are commonest in films with little Ga. We found no measured thermodynamic level or formation energy of this defect in an amorphous film, so those and their trends with composition are unchecked. r²SCAN and HSE06 make H a shallow donor in crystalline ZnO, In₂O₃ and β-Ga₂O₃, as H or muonium is observed to be, while DD-PBE0 and HISS put its (+1/−1) level 0.3 eV under β-Ga₂O₃'s conduction edge. In dense amorphous InGaZnO₄ each method makes the lowest H⁺ stabler than the lowest H⁻ up to the conduction edge, in all eight cells, and in HSE06 no neutral atom was stable at any of 58 sites, as measured carriers and muons imply. A hydroxyl beside two trapped electrons, which was searched after that check, is stabler than the cell's lowest H⁺ at the edge in one of them in DD-PBE0 and HISS, and in none in r²SCAN or HSE06. With no bar set, H⁻'s filled level there (at the 50 or so sites where it stood out from the valence band) was on average 27% shallower in HSE06 than a measured state that grows with H but may be OH's, and 3 to 6% deeper in HISS and DD-PBE0. Five of hydrogen's harmonic wavenumbers in crystalline ZnO and In₂O₃ were 5.3% from measured ones in r²SCAN (root mean square, with the stretches' anharmonicity taken out), which just misses our bar of 5%. HSE06's gap of amorphous InGaZnO₄ is 21% under measured ones, and DD-PBE0's and HISS's are 8 to 9% over."], "members": [{"member": "In:Ga:Zn = 0:2:1, cooled at 10 K/ps", "note": "Over 32 of 32 sites, with a standard error of about 0.04.", "r²SCAN": -0.32, "HSE06": -0.06, "DD-PBE0": 0.47, "HISS": 0.28, "HSE06, relaxed": -0.04}, {"member": "In:Ga:Zn = 1:2:1, cooled at 10 K/ps", "note": "Over 30 of 32 sites, with a standard error of about 0.05.", "r²SCAN": -0.69, "HSE06": -0.49, "DD-PBE0": -0.06, "HISS": -0.16, "HSE06, relaxed": -0.46}, {"member": "In:Ga:Zn = 2:2:1, cooled at 10 K/ps", "note": "Over 32 of 32 sites, with a standard error of about 0.04.", "r²SCAN": -0.92, "HSE06": -0.73, "DD-PBE0": -0.33, "HISS": -0.39, "HSE06, relaxed": -0.69}, {"member": "In:Ga:Zn = 3:2:1, cooled at 10 K/ps", "note": "Over 32 of 32 sites, with a standard error of about 0.04.", "r²SCAN": -0.96, "HSE06": -0.82, "DD-PBE0": -0.46, "HISS": -0.49, "HSE06, relaxed": -0.77}], "agreement": {"margin": 0.07, "all methods": {"on_each_member's_sign": {"agree": 2, "disagree": 1, "too_close_to_tell": 1}, "on_each_pair's_order": {"agree": 5, "disagree": 0, "too_close_to_tell": 1}}, "HSE06 against r²SCAN": {"on_each_member's_sign": {"agree": 3, "disagree": 0, "too_close_to_tell": 1}, "on_each_pair's_order": {"agree": 5, "disagree": 0, "too_close_to_tell": 1}, "mean_difference": 0.198, "mean_absolute_difference_as_percent_of_the_mean_size": 27.3, "mean_absolute_difference_in_changes_between_members_as_percent_of_their_mean_size": 17.2}, "DD-PBE0 against r²SCAN": {"on_each_member's_sign": {"agree": 2, "disagree": 1, "too_close_to_tell": 1}, "on_each_pair's_order": {"agree": 5, "disagree": 0, "too_close_to_tell": 1}, "mean_difference": 0.627, "mean_absolute_difference_as_percent_of_the_mean_size": 86.9, "mean_absolute_difference_in_changes_between_members_as_percent_of_their_mean_size": 42.3}, "HISS against r²SCAN": {"on_each_member's_sign": {"agree": 3, "disagree": 1}, "on_each_pair's_order": {"agree": 5, "disagree": 0, "too_close_to_tell": 1}, "mean_difference": 0.532, "mean_absolute_difference_as_percent_of_the_mean_size": 73.7, "mean_absolute_difference_in_changes_between_members_as_percent_of_their_mean_size": 18.1}, "HSE06, relaxed against r²SCAN": {"on_each_member's_sign": {"agree": 3, "disagree": 0, "too_close_to_tell": 1}, "on_each_pair's_order": {"agree": 5, "disagree": 0, "too_close_to_tell": 1}, "mean_difference": 0.232, "mean_absolute_difference_as_percent_of_the_mean_size": 32.2, "mean_absolute_difference_in_changes_between_members_as_percent_of_their_mean_size": 12.6}}}, {"quantity": "the mean over sites of the formation energy at charge −1, in eV", "methods_and_checks": ["Plane-wave PAW DFT, in periodic amorphous cells of about 72 metal atoms that a learned potential quenched and r²SCAN relaxed. r²SCAN found the structures, and the hybrids are single points there. DD-PBE0 has 1/ε∞ of exact exchange, and HISS is a double range-separated hybrid. \"HSE06, relaxed\" is no single point, but has each structure converged again in HSE06. At each charge DFT relaxed starting structures about the site, and for a full shell that stayed there a learned potential proposed more. The lowest form at the site was taken, which needn't be the lowest in the cell. Where hops were searched, it then settled, step by step, into any lower minimum that it reaches with its electrons kept, either over less than 0.2 eV or, if that minimum is no hop away, by a way no higher than its lowest hop. Values are for the settled form unless they say otherwise. H was searched throughout one sphere, of radius 3.5 Å about an O, so its forms lie at different places. At +1 it's a hydroxyl. At −1 it was searched as H⁻ on metal, and separately as a hydroxyl beside two electrons that metals trap within 4.2 Å of the H, and a level takes the lower of those in each method unless it says otherwise. That second search mostly began by drawing two metals together as the O between them made way. It had no learned potential, hops or settling, so how fast its form arises is unknown, and charge 0 wasn't started from it. A formation energy has the Fermi level at the conduction edge, counts O from ½O₂ and H from ½H₂ at rest, and has Kumagai and Oba's correction for a charge's images. A level (q/q′) is the Fermi level at which those charges tie. Levels are counted from the same method's conduction edge in the perfect cell, with its atoms at rest, so a negative one is in the gap and a positive one in the band. A site that has no such form, as one that traps nothing, has no value. Two sites of a cell that give the same values, as where they lead to one form, count once. The methods share their sites, so they can agree on a difference that is only the sites' scatter, and the margin is only about one standard error of a difference. From each method's conduction edge, 29 levels lay on average 0.57 eV higher in r²SCAN than in the RPA with G₀W₀'s edge, and 0.40 higher in HSE06 (19 and 14% of G₀W₀'s gap). DD-PBE0's and HISS's differed from the RPA's by 2 and 5% of it (root mean squares), though their gaps are 17% wider. In a larger sample r²SCAN's offset from the RPA was about 60% greater in Ga₂O₃ than in In-rich films, and HSE06's 35% (from seven and eight levels), so both probably understate a fall in levels with Ga. Shallow forms may ionise in a larger cell, and are commonest in films with little Ga. We found no measured thermodynamic level or formation energy of this defect in an amorphous film, so those and their trends with composition are unchecked. r²SCAN and HSE06 make H a shallow donor in crystalline ZnO, In₂O₃ and β-Ga₂O₃, as H or muonium is observed to be, while DD-PBE0 and HISS put its (+1/−1) level 0.3 eV under β-Ga₂O₃'s conduction edge. In dense amorphous InGaZnO₄ each method makes the lowest H⁺ stabler than the lowest H⁻ up to the conduction edge, in all eight cells, and in HSE06 no neutral atom was stable at any of 58 sites, as measured carriers and muons imply. A hydroxyl beside two trapped electrons, which was searched after that check, is stabler than the cell's lowest H⁺ at the edge in one of them in DD-PBE0 and HISS, and in none in r²SCAN or HSE06. With no bar set, H⁻'s filled level there (at the 50 or so sites where it stood out from the valence band) was on average 27% shallower in HSE06 than a measured state that grows with H but may be OH's, and 3 to 6% deeper in HISS and DD-PBE0. Five of hydrogen's harmonic wavenumbers in crystalline ZnO and In₂O₃ were 5.3% from measured ones in r²SCAN (root mean square, with the stretches' anharmonicity taken out), which just misses our bar of 5%. HSE06's gap of amorphous InGaZnO₄ is 21% under measured ones, and DD-PBE0's and HISS's are 8 to 9% over."], "members": [{"member": "In:Ga:Zn = 0:2:1, cooled at 10 K/ps", "note": "Over 31 of 32 sites, with a standard error of about 0.07.", "r²SCAN": 0.47, "HSE06": 0.25, "DD-PBE0": -0.26, "HISS": 0.0, "HSE06, relaxed": 0.23}, {"member": "In:Ga:Zn = 1:2:1, cooled at 10 K/ps", "note": "Over 32 of 32 sites, with a standard error of about 0.07. At 8 of those 32 sites it rests on a form that is shallow in r²SCAN, with a filled level over the conduction edge or within 0.3 eV of it, and half or more of such forms ionised in a larger cell.", "r²SCAN": 0.69, "HSE06": 0.49, "DD-PBE0": 0.06, "HISS": 0.21, "HSE06, relaxed": 0.45}, {"member": "In:Ga:Zn = 2:2:1, cooled at 10 K/ps", "note": "Over 30 of 32 sites, with a standard error of about 0.08. At 8 of those 30 sites it rests on a form that is shallow in r²SCAN, with a filled level over the conduction edge or within 0.3 eV of it, and half or more of such forms ionised in a larger cell.", "r²SCAN": 0.73, "HSE06": 0.55, "DD-PBE0": 0.16, "HISS": 0.32, "HSE06, relaxed": 0.5}, {"member": "In:Ga:Zn = 3:2:1, cooled at 10 K/ps", "note": "Over 31 of 32 sites, with a standard error of about 0.07. At 15 of those 31 sites it rests on a form that is shallow in r²SCAN, with a filled level over the conduction edge or within 0.3 eV of it, and half or more of such forms ionised in a larger cell.", "r²SCAN": 0.79, "HSE06": 0.58, "DD-PBE0": 0.22, "HISS": 0.31, "HSE06, relaxed": 0.52}], "agreement": {"margin": 0.11, "all methods": {"on_each_member's_sign": {"agree": 2, "disagree": 1, "too_close_to_tell": 1}, "on_each_pair's_order": {"agree": 3, "disagree": 0, "too_close_to_tell": 3}}, "HSE06 against r²SCAN": {"on_each_member's_sign": {"agree": 4, "disagree": 0}, "on_each_pair's_order": {"agree": 3, "disagree": 0, "too_close_to_tell": 3}, "mean_difference": -0.202, "mean_absolute_difference_as_percent_of_the_mean_size": 30.2, "mean_absolute_difference_in_changes_between_members_as_percent_of_their_mean_size": 13.0}, "DD-PBE0 against r²SCAN": {"on_each_member's_sign": {"agree": 2, "disagree": 1, "too_close_to_tell": 1}, "on_each_pair's_order": {"agree": 3, "disagree": 0, "too_close_to_tell": 3}, "mean_difference": -0.625, "mean_absolute_difference_as_percent_of_the_mean_size": 93.3, "mean_absolute_difference_in_changes_between_members_as_percent_of_their_mean_size": 54.0}, "HISS against r²SCAN": {"on_each_member's_sign": {"agree": 3, "disagree": 0, "too_close_to_tell": 1}, "on_each_pair's_order": {"agree": 3, "disagree": 0, "too_close_to_tell": 3}, "mean_difference": -0.46, "mean_absolute_difference_as_percent_of_the_mean_size": 68.7, "mean_absolute_difference_in_changes_between_members_as_percent_of_their_mean_size": 22.0}, "HSE06, relaxed against r²SCAN": {"on_each_member's_sign": {"agree": 4, "disagree": 0}, "on_each_pair's_order": {"agree": 3, "disagree": 0, "too_close_to_tell": 3}, "mean_difference": -0.245, "mean_absolute_difference_as_percent_of_the_mean_size": 36.6, "mean_absolute_difference_in_changes_between_members_as_percent_of_their_mean_size": 12.0}}}, {"quantity": "the mean over sites of the highest filled Kohn–Sham level with over 8% on H, where that is near or over the valence edge, at charge −1, from the conduction edge, in eV", "methods_and_checks": ["Plane-wave PAW DFT, in periodic amorphous cells of about 72 metal atoms that a learned potential quenched and r²SCAN relaxed. r²SCAN found the structures, and the hybrids are single points there. DD-PBE0 has 1/ε∞ of exact exchange, and HISS is a double range-separated hybrid. \"HSE06, relaxed\" is no single point, but has each structure converged again in HSE06. At each charge DFT relaxed starting structures about the site, and for a full shell that stayed there a learned potential proposed more. The lowest form at the site was taken, which needn't be the lowest in the cell. Where hops were searched, it then settled, step by step, into any lower minimum that it reaches with its electrons kept, either over less than 0.2 eV or, if that minimum is no hop away, by a way no higher than its lowest hop. Values are for the settled form unless they say otherwise. H was searched throughout one sphere, of radius 3.5 Å about an O, so its forms lie at different places. At +1 it's a hydroxyl. At −1 it was searched as H⁻ on metal, and separately as a hydroxyl beside two electrons that metals trap within 4.2 Å of the H, and a level takes the lower of those in each method unless it says otherwise. That second search mostly began by drawing two metals together as the O between them made way. It had no learned potential, hops or settling, so how fast its form arises is unknown, and charge 0 wasn't started from it. A formation energy has the Fermi level at the conduction edge, counts O from ½O₂ and H from ½H₂ at rest, and has Kumagai and Oba's correction for a charge's images. A level (q/q′) is the Fermi level at which those charges tie. Levels are counted from the same method's conduction edge in the perfect cell, with its atoms at rest, so a negative one is in the gap and a positive one in the band. A site that has no such form, as one that traps nothing, has no value. Two sites of a cell that give the same values, as where they lead to one form, count once. The methods share their sites, so they can agree on a difference that is only the sites' scatter, and the margin is only about one standard error of a difference. From each method's conduction edge, 29 levels lay on average 0.57 eV higher in r²SCAN than in the RPA with G₀W₀'s edge, and 0.40 higher in HSE06 (19 and 14% of G₀W₀'s gap). DD-PBE0's and HISS's differed from the RPA's by 2 and 5% of it (root mean squares), though their gaps are 17% wider. In a larger sample r²SCAN's offset from the RPA was about 60% greater in Ga₂O₃ than in In-rich films, and HSE06's 35% (from seven and eight levels), so both probably understate a fall in levels with Ga. Shallow forms may ionise in a larger cell, and are commonest in films with little Ga. We found no measured thermodynamic level or formation energy of this defect in an amorphous film, so those and their trends with composition are unchecked. r²SCAN and HSE06 make H a shallow donor in crystalline ZnO, In₂O₃ and β-Ga₂O₃, as H or muonium is observed to be, while DD-PBE0 and HISS put its (+1/−1) level 0.3 eV under β-Ga₂O₃'s conduction edge. In dense amorphous InGaZnO₄ each method makes the lowest H⁺ stabler than the lowest H⁻ up to the conduction edge, in all eight cells, and in HSE06 no neutral atom was stable at any of 58 sites, as measured carriers and muons imply. A hydroxyl beside two trapped electrons, which was searched after that check, is stabler than the cell's lowest H⁺ at the edge in one of them in DD-PBE0 and HISS, and in none in r²SCAN or HSE06. With no bar set, H⁻'s filled level there (at the 50 or so sites where it stood out from the valence band) was on average 27% shallower in HSE06 than a measured state that grows with H but may be OH's, and 3 to 6% deeper in HISS and DD-PBE0. Five of hydrogen's harmonic wavenumbers in crystalline ZnO and In₂O₃ were 5.3% from measured ones in r²SCAN (root mean square, with the stretches' anharmonicity taken out), which just misses our bar of 5%. HSE06's gap of amorphous InGaZnO₄ is 21% under measured ones, and DD-PBE0's and HISS's are 8 to 9% over."], "members": [{"member": "In:Ga:Zn = 0:2:1, cooled at 10 K/ps", "note": "Over 17 of 32 sites, with a standard error of about 0.07. It leaves out any site whose level is buried in the valence band in one of these methods, and so may be too shallow.", "HSE06": -2.69, "DD-PBE0": -3.99, "HISS": -3.55, "HSE06, relaxed": -2.71}, {"member": "In:Ga:Zn = 1:2:1, cooled at 10 K/ps", "note": "Over 22 of 32 sites, with a standard error of about 0.04. It leaves out any site whose level is buried in the valence band in one of these methods, and so may be too shallow.", "r²SCAN": -1.35, "HSE06": -2.31, "DD-PBE0": -3.34, "HISS": -3.14, "HSE06, relaxed": -2.35}, {"member": "In:Ga:Zn = 2:2:1, cooled at 10 K/ps", "note": "Over 25 of 32 sites, with a standard error of about 0.06. It leaves out any site whose level is buried in the valence band in one of these methods, and so may be too shallow.", "HSE06": -2.0, "DD-PBE0": -2.93, "HISS": -2.8, "HSE06, relaxed": -2.05}, {"member": "In:Ga:Zn = 3:2:1, cooled at 10 K/ps", "note": "Over 22 of 32 sites, with a standard error of about 0.04. It leaves out any site whose level is buried in the valence band in one of these methods, and so may be too shallow.", "r²SCAN": -1.06, "HSE06": -1.94, "DD-PBE0": -2.77, "HISS": -2.75, "HSE06, relaxed": -2.01}], "agreement": {"margin": 0.11, "all methods": {"on_each_member's_sign": {"agree": 4, "disagree": 0}, "on_each_pair's_order": {"agree": 5, "disagree": 0, "too_close_to_tell": 1}}, "DD-PBE0 against HSE06": {"on_each_member's_sign": {"agree": 4, "disagree": 0}, "on_each_pair's_order": {"agree": 5, "disagree": 0, "too_close_to_tell": 1}, "mean_difference": -1.02, "mean_absolute_difference_as_percent_of_the_mean_size": 45.7, "mean_absolute_difference_in_changes_between_members_as_percent_of_their_mean_size": 59.0}, "HISS against HSE06": {"on_each_member's_sign": {"agree": 4, "disagree": 0}, "on_each_pair's_order": {"agree": 5, "disagree": 0, "too_close_to_tell": 1}, "mean_difference": -0.825, "mean_absolute_difference_as_percent_of_the_mean_size": 36.9, "mean_absolute_difference_in_changes_between_members_as_percent_of_their_mean_size": 7.8}, "HSE06, relaxed against HSE06": {"on_each_member's_sign": {"agree": 4, "disagree": 0}, "on_each_pair's_order": {"agree": 5, "disagree": 0, "too_close_to_tell": 1}, "mean_difference": -0.045, "mean_absolute_difference_as_percent_of_the_mean_size": 2.0, "mean_absolute_difference_in_changes_between_members_as_percent_of_their_mean_size": 6.2}, "r²SCAN against HSE06": {"on_each_member's_sign": {"agree": 2, "disagree": 0}, "on_each_pair's_order": {"agree": 1, "disagree": 0}, "mean_difference": 0.92, "mean_absolute_difference_as_percent_of_the_mean_size": 43.3, "mean_absolute_difference_in_changes_between_members_as_percent_of_their_mean_size": 21.6}}}, {"quantity": "the mean over sites of the trapped electrons' Kohn–Sham level, where it's the highest filled one, at charge −1, from the conduction edge, in eV", "methods_and_checks": ["Plane-wave PAW DFT, in periodic amorphous cells of about 72 metal atoms that a learned potential quenched and r²SCAN relaxed. r²SCAN found the structures, and the hybrids are single points there. DD-PBE0 has 1/ε∞ of exact exchange, and HISS is a double range-separated hybrid. \"HSE06, relaxed\" is no single point, but has each structure converged again in HSE06. At each charge DFT relaxed starting structures about the site, and for a full shell that stayed there a learned potential proposed more. The lowest form at the site was taken, which needn't be the lowest in the cell. Where hops were searched, it then settled, step by step, into any lower minimum that it reaches with its electrons kept, either over less than 0.2 eV or, if that minimum is no hop away, by a way no higher than its lowest hop. Values are for the settled form unless they say otherwise. H was searched throughout one sphere, of radius 3.5 Å about an O, so its forms lie at different places. At +1 it's a hydroxyl. At −1 it was searched as H⁻ on metal, and separately as a hydroxyl beside two electrons that metals trap within 4.2 Å of the H, and a level takes the lower of those in each method unless it says otherwise. That second search mostly began by drawing two metals together as the O between them made way. It had no learned potential, hops or settling, so how fast its form arises is unknown, and charge 0 wasn't started from it. A formation energy has the Fermi level at the conduction edge, counts O from ½O₂ and H from ½H₂ at rest, and has Kumagai and Oba's correction for a charge's images. A level (q/q′) is the Fermi level at which those charges tie. Levels are counted from the same method's conduction edge in the perfect cell, with its atoms at rest, so a negative one is in the gap and a positive one in the band. A site that has no such form, as one that traps nothing, has no value. Two sites of a cell that give the same values, as where they lead to one form, count once. The methods share their sites, so they can agree on a difference that is only the sites' scatter, and the margin is only about one standard error of a difference. From each method's conduction edge, 29 levels lay on average 0.57 eV higher in r²SCAN than in the RPA with G₀W₀'s edge, and 0.40 higher in HSE06 (19 and 14% of G₀W₀'s gap). DD-PBE0's and HISS's differed from the RPA's by 2 and 5% of it (root mean squares), though their gaps are 17% wider. In a larger sample r²SCAN's offset from the RPA was about 60% greater in Ga₂O₃ than in In-rich films, and HSE06's 35% (from seven and eight levels), so both probably understate a fall in levels with Ga. Shallow forms may ionise in a larger cell, and are commonest in films with little Ga. We found no measured thermodynamic level or formation energy of this defect in an amorphous film, so those and their trends with composition are unchecked. r²SCAN and HSE06 make H a shallow donor in crystalline ZnO, In₂O₃ and β-Ga₂O₃, as H or muonium is observed to be, while DD-PBE0 and HISS put its (+1/−1) level 0.3 eV under β-Ga₂O₃'s conduction edge. In dense amorphous InGaZnO₄ each method makes the lowest H⁺ stabler than the lowest H⁻ up to the conduction edge, in all eight cells, and in HSE06 no neutral atom was stable at any of 58 sites, as measured carriers and muons imply. A hydroxyl beside two trapped electrons, which was searched after that check, is stabler than the cell's lowest H⁺ at the edge in one of them in DD-PBE0 and HISS, and in none in r²SCAN or HSE06. With no bar set, H⁻'s filled level there (at the 50 or so sites where it stood out from the valence band) was on average 27% shallower in HSE06 than a measured state that grows with H but may be OH's, and 3 to 6% deeper in HISS and DD-PBE0. Five of hydrogen's harmonic wavenumbers in crystalline ZnO and In₂O₃ were 5.3% from measured ones in r²SCAN (root mean square, with the stretches' anharmonicity taken out), which just misses our bar of 5%. HSE06's gap of amorphous InGaZnO₄ is 21% under measured ones, and DD-PBE0's and HISS's are 8 to 9% over."], "members": [{"member": "In:Ga:Zn = 0:2:1, cooled at 10 K/ps", "note": "Over 27 of 32 sites, with a standard error of about 0.09. It leaves out any site whose level is buried in the valence band in one of these methods, and so may be too shallow. At 2 of those 27 sites it rests on a form that is shallow in r²SCAN, with a filled level over the conduction edge or within 0.3 eV of it, and half or more of such forms ionised in a larger cell.", "r²SCAN": -0.97, "HSE06": -1.7, "DD-PBE0": -2.87, "HISS": -2.3, "HSE06, relaxed": -1.72}, {"member": "In:Ga:Zn = 1:2:1, cooled at 10 K/ps", "note": "Over 30 of 32 sites, with a standard error of about 0.09. It leaves out any site whose level is buried in the valence band in one of these methods, and so may be too shallow. At 11 of those 30 sites it rests on a form that is shallow in r²SCAN, with a filled level over the conduction edge or within 0.3 eV of it, and half or more of such forms ionised in a larger cell.", "r²SCAN": -0.54, "HSE06": -1.16, "DD-PBE0": -2.09, "HISS": -1.69, "HSE06, relaxed": -1.24}, {"member": "In:Ga:Zn = 2:2:1, cooled at 10 K/ps", "note": "Over 30 of 32 sites, with a standard error of about 0.06. It leaves out any site whose level is buried in the valence band in one of these methods, and so may be too shallow. At 8 of those 30 sites it rests on a form that is shallow in r²SCAN, with a filled level over the conduction edge or within 0.3 eV of it, and half or more of such forms ionised in a larger cell.", "r²SCAN": -0.42, "HSE06": -1.01, "DD-PBE0": -1.86, "HISS": -1.52, "HSE06, relaxed": -1.12}, {"member": "In:Ga:Zn = 3:2:1, cooled at 10 K/ps", "note": "Over 29 of 32 sites, with a standard error of about 0.08. It leaves out any site whose level is buried in the valence band in one of these methods, and so may be too shallow. At 17 of those 29 sites it rests on a form that is shallow in r²SCAN, with a filled level over the conduction edge or within 0.3 eV of it, and half or more of such forms ionised in a larger cell.", "r²SCAN": -0.28, "HSE06": -0.8, "DD-PBE0": -1.57, "HISS": -1.28, "HSE06, relaxed": -0.97}], "agreement": {"margin": 0.13, "all methods": {"on_each_member's_sign": {"agree": 4, "disagree": 0}, "on_each_pair's_order": {"agree": 5, "disagree": 0, "too_close_to_tell": 1}}, "HSE06 against r²SCAN": {"on_each_member's_sign": {"agree": 4, "disagree": 0}, "on_each_pair's_order": {"agree": 5, "disagree": 0, "too_close_to_tell": 1}, "mean_difference": -0.615, "mean_absolute_difference_as_percent_of_the_mean_size": 111.3, "mean_absolute_difference_in_changes_between_members_as_percent_of_their_mean_size": 30.1}, "DD-PBE0 against r²SCAN": {"on_each_member's_sign": {"agree": 4, "disagree": 0}, "on_each_pair's_order": {"agree": 5, "disagree": 0, "too_close_to_tell": 1}, "mean_difference": -1.54, "mean_absolute_difference_as_percent_of_the_mean_size": 279.6, "mean_absolute_difference_in_changes_between_members_as_percent_of_their_mean_size": 88.6}, "HISS against r²SCAN": {"on_each_member's_sign": {"agree": 4, "disagree": 0}, "on_each_pair's_order": {"agree": 5, "disagree": 0, "too_close_to_tell": 1}, "mean_difference": -1.15, "mean_absolute_difference_as_percent_of_the_mean_size": 207.2, "mean_absolute_difference_in_changes_between_members_as_percent_of_their_mean_size": 47.5}, "HSE06, relaxed against r²SCAN": {"on_each_member's_sign": {"agree": 4, "disagree": 0}, "on_each_pair's_order": {"agree": 5, "disagree": 0, "too_close_to_tell": 1}, "mean_difference": -0.71, "mean_absolute_difference_as_percent_of_the_mean_size": 128.5, "mean_absolute_difference_in_changes_between_members_as_percent_of_their_mean_size": 8.2}}}, {"quantity": "the mean over sites of the level (+1/−1) from the conduction edge with H⁻ alone at −1, in eV", "methods_and_checks": ["Plane-wave PAW DFT, in periodic amorphous cells of about 72 metal atoms that a learned potential quenched and r²SCAN relaxed. r²SCAN found the structures, and the hybrids are single points there. DD-PBE0 has 1/ε∞ of exact exchange, and HISS is a double range-separated hybrid. \"HSE06, relaxed\" is no single point, but has each structure converged again in HSE06. At each charge DFT relaxed starting structures about the site, and for a full shell that stayed there a learned potential proposed more. The lowest form at the site was taken, which needn't be the lowest in the cell. Where hops were searched, it then settled, step by step, into any lower minimum that it reaches with its electrons kept, either over less than 0.2 eV or, if that minimum is no hop away, by a way no higher than its lowest hop. Values are for the settled form unless they say otherwise. H was searched throughout one sphere, of radius 3.5 Å about an O, so its forms lie at different places. At +1 it's a hydroxyl. At −1 it was searched as H⁻ on metal, and separately as a hydroxyl beside two electrons that metals trap within 4.2 Å of the H, and a level takes the lower of those in each method unless it says otherwise. That second search mostly began by drawing two metals together as the O between them made way. It had no learned potential, hops or settling, so how fast its form arises is unknown, and charge 0 wasn't started from it. A formation energy has the Fermi level at the conduction edge, counts O from ½O₂ and H from ½H₂ at rest, and has Kumagai and Oba's correction for a charge's images. A level (q/q′) is the Fermi level at which those charges tie. Levels are counted from the same method's conduction edge in the perfect cell, with its atoms at rest, so a negative one is in the gap and a positive one in the band. A site that has no such form, as one that traps nothing, has no value. Two sites of a cell that give the same values, as where they lead to one form, count once. The methods share their sites, so they can agree on a difference that is only the sites' scatter, and the margin is only about one standard error of a difference. From each method's conduction edge, 29 levels lay on average 0.57 eV higher in r²SCAN than in the RPA with G₀W₀'s edge, and 0.40 higher in HSE06 (19 and 14% of G₀W₀'s gap). DD-PBE0's and HISS's differed from the RPA's by 2 and 5% of it (root mean squares), though their gaps are 17% wider. In a larger sample r²SCAN's offset from the RPA was about 60% greater in Ga₂O₃ than in In-rich films, and HSE06's 35% (from seven and eight levels), so both probably understate a fall in levels with Ga. Shallow forms may ionise in a larger cell, and are commonest in films with little Ga. We found no measured thermodynamic level or formation energy of this defect in an amorphous film, so those and their trends with composition are unchecked. r²SCAN and HSE06 make H a shallow donor in crystalline ZnO, In₂O₃ and β-Ga₂O₃, as H or muonium is observed to be, while DD-PBE0 and HISS put its (+1/−1) level 0.3 eV under β-Ga₂O₃'s conduction edge. In dense amorphous InGaZnO₄ each method makes the lowest H⁺ stabler than the lowest H⁻ up to the conduction edge, in all eight cells, and in HSE06 no neutral atom was stable at any of 58 sites, as measured carriers and muons imply. A hydroxyl beside two trapped electrons, which was searched after that check, is stabler than the cell's lowest H⁺ at the edge in one of them in DD-PBE0 and HISS, and in none in r²SCAN or HSE06. With no bar set, H⁻'s filled level there (at the 50 or so sites where it stood out from the valence band) was on average 27% shallower in HSE06 than a measured state that grows with H but may be OH's, and 3 to 6% deeper in HISS and DD-PBE0. Five of hydrogen's harmonic wavenumbers in crystalline ZnO and In₂O₃ were 5.3% from measured ones in r²SCAN (root mean square, with the stretches' anharmonicity taken out), which just misses our bar of 5%. HSE06's gap of amorphous InGaZnO₄ is 21% under measured ones, and DD-PBE0's and HISS's are 8 to 9% over."], "members": [{"member": "In:Ga:Zn = 0:2:1, cooled at 10 K/ps", "note": "Over 32 of 32 sites, with a standard error of about 0.04.", "r²SCAN": 0.5, "HSE06": 0.28, "DD-PBE0": -0.26, "HISS": -0.05, "HSE06, relaxed": 0.26}, {"member": "In:Ga:Zn = 1:2:1, cooled at 10 K/ps", "note": "Over 31 of 32 sites, with a standard error of about 0.05.", "r²SCAN": 0.84, "HSE06": 0.67, "DD-PBE0": 0.22, "HISS": 0.31, "HSE06, relaxed": 0.63}, {"member": "In:Ga:Zn = 2:2:1, cooled at 10 K/ps", "note": "Over 31 of 32 sites, with a standard error of about 0.04.", "r²SCAN": 1.12, "HSE06": 0.96, "DD-PBE0": 0.55, "HISS": 0.61, "HSE06, relaxed": 0.92}, {"member": "In:Ga:Zn = 3:2:1, cooled at 10 K/ps", "note": "Over 31 of 32 sites, with a standard error of about 0.03.", "r²SCAN": 1.17, "HSE06": 1.02, "DD-PBE0": 0.65, "HISS": 0.65, "HSE06, relaxed": 0.98}], "agreement": {"margin": 0.06, "all methods": {"on_each_member's_sign": {"agree": 3, "disagree": 1}, "on_each_pair's_order": {"agree": 5, "disagree": 0, "too_close_to_tell": 1}}, "HSE06 against r²SCAN": {"on_each_member's_sign": {"agree": 4, "disagree": 0}, "on_each_pair's_order": {"agree": 5, "disagree": 0, "too_close_to_tell": 1}, "mean_difference": -0.175, "mean_absolute_difference_as_percent_of_the_mean_size": 19.3, "mean_absolute_difference_in_changes_between_members_as_percent_of_their_mean_size": 9.6}, "DD-PBE0 against r²SCAN": {"on_each_member's_sign": {"agree": 3, "disagree": 1}, "on_each_pair's_order": {"agree": 5, "disagree": 0, "too_close_to_tell": 1}, "mean_difference": -0.617, "mean_absolute_difference_as_percent_of_the_mean_size": 68.0, "mean_absolute_difference_in_changes_between_members_as_percent_of_their_mean_size": 33.6}, "HISS against r²SCAN": {"on_each_member's_sign": {"agree": 3, "disagree": 0, "too_close_to_tell": 1}, "on_each_pair's_order": {"agree": 5, "disagree": 0, "too_close_to_tell": 1}, "mean_difference": -0.528, "mean_absolute_difference_as_percent_of_the_mean_size": 58.1, "mean_absolute_difference_in_changes_between_members_as_percent_of_their_mean_size": 5.7}, "HSE06, relaxed against r²SCAN": {"on_each_member's_sign": {"agree": 4, "disagree": 0}, "on_each_pair's_order": {"agree": 5, "disagree": 0, "too_close_to_tell": 1}, "mean_difference": -0.21, "mean_absolute_difference_as_percent_of_the_mean_size": 23.1, "mean_absolute_difference_in_changes_between_members_as_percent_of_their_mean_size": 7.0}}}, {"quantity": "the mean over sites of the formation energy at charge −1 with H⁻ alone, in eV", "methods_and_checks": ["Plane-wave PAW DFT, in periodic amorphous cells of about 72 metal atoms that a learned potential quenched and r²SCAN relaxed. r²SCAN found the structures, and the hybrids are single points there. DD-PBE0 has 1/ε∞ of exact exchange, and HISS is a double range-separated hybrid. \"HSE06, relaxed\" is no single point, but has each structure converged again in HSE06. At each charge DFT relaxed starting structures about the site, and for a full shell that stayed there a learned potential proposed more. The lowest form at the site was taken, which needn't be the lowest in the cell. Where hops were searched, it then settled, step by step, into any lower minimum that it reaches with its electrons kept, either over less than 0.2 eV or, if that minimum is no hop away, by a way no higher than its lowest hop. Values are for the settled form unless they say otherwise. H was searched throughout one sphere, of radius 3.5 Å about an O, so its forms lie at different places. At +1 it's a hydroxyl. At −1 it was searched as H⁻ on metal, and separately as a hydroxyl beside two electrons that metals trap within 4.2 Å of the H, and a level takes the lower of those in each method unless it says otherwise. That second search mostly began by drawing two metals together as the O between them made way. It had no learned potential, hops or settling, so how fast its form arises is unknown, and charge 0 wasn't started from it. A formation energy has the Fermi level at the conduction edge, counts O from ½O₂ and H from ½H₂ at rest, and has Kumagai and Oba's correction for a charge's images. A level (q/q′) is the Fermi level at which those charges tie. Levels are counted from the same method's conduction edge in the perfect cell, with its atoms at rest, so a negative one is in the gap and a positive one in the band. A site that has no such form, as one that traps nothing, has no value. Two sites of a cell that give the same values, as where they lead to one form, count once. The methods share their sites, so they can agree on a difference that is only the sites' scatter, and the margin is only about one standard error of a difference. From each method's conduction edge, 29 levels lay on average 0.57 eV higher in r²SCAN than in the RPA with G₀W₀'s edge, and 0.40 higher in HSE06 (19 and 14% of G₀W₀'s gap). DD-PBE0's and HISS's differed from the RPA's by 2 and 5% of it (root mean squares), though their gaps are 17% wider. In a larger sample r²SCAN's offset from the RPA was about 60% greater in Ga₂O₃ than in In-rich films, and HSE06's 35% (from seven and eight levels), so both probably understate a fall in levels with Ga. Shallow forms may ionise in a larger cell, and are commonest in films with little Ga. We found no measured thermodynamic level or formation energy of this defect in an amorphous film, so those and their trends with composition are unchecked. r²SCAN and HSE06 make H a shallow donor in crystalline ZnO, In₂O₃ and β-Ga₂O₃, as H or muonium is observed to be, while DD-PBE0 and HISS put its (+1/−1) level 0.3 eV under β-Ga₂O₃'s conduction edge. In dense amorphous InGaZnO₄ each method makes the lowest H⁺ stabler than the lowest H⁻ up to the conduction edge, in all eight cells, and in HSE06 no neutral atom was stable at any of 58 sites, as measured carriers and muons imply. A hydroxyl beside two trapped electrons, which was searched after that check, is stabler than the cell's lowest H⁺ at the edge in one of them in DD-PBE0 and HISS, and in none in r²SCAN or HSE06. With no bar set, H⁻'s filled level there (at the 50 or so sites where it stood out from the valence band) was on average 27% shallower in HSE06 than a measured state that grows with H but may be OH's, and 3 to 6% deeper in HISS and DD-PBE0. Five of hydrogen's harmonic wavenumbers in crystalline ZnO and In₂O₃ were 5.3% from measured ones in r²SCAN (root mean square, with the stretches' anharmonicity taken out), which just misses our bar of 5%. HSE06's gap of amorphous InGaZnO₄ is 21% under measured ones, and DD-PBE0's and HISS's are 8 to 9% over."], "members": [{"member": "In:Ga:Zn = 0:2:1, cooled at 10 K/ps", "note": "Over 32 of 32 sites, with a standard error of about 0.06.", "r²SCAN": 0.69, "HSE06": 0.5, "DD-PBE0": -0.04, "HISS": 0.17, "HSE06, relaxed": 0.49}, {"member": "In:Ga:Zn = 1:2:1, cooled at 10 K/ps", "note": "Over 31 of 32 sites, with a standard error of about 0.07.", "r²SCAN": 0.99, "HSE06": 0.84, "DD-PBE0": 0.38, "HISS": 0.47, "HSE06, relaxed": 0.8}, {"member": "In:Ga:Zn = 2:2:1, cooled at 10 K/ps", "note": "Over 31 of 32 sites, with a standard error of about 0.07.", "r²SCAN": 1.31, "HSE06": 1.18, "DD-PBE0": 0.76, "HISS": 0.83, "HSE06, relaxed": 1.14}, {"member": "In:Ga:Zn = 3:2:1, cooled at 10 K/ps", "note": "Over 30 of 32 sites, with a standard error of about 0.06.", "r²SCAN": 1.39, "HSE06": 1.24, "DD-PBE0": 0.86, "HISS": 0.84, "HSE06, relaxed": 1.2}], "agreement": {"margin": 0.1, "all methods": {"on_each_member's_sign": {"agree": 3, "disagree": 0, "too_close_to_tell": 1}, "on_each_pair's_order": {"agree": 5, "disagree": 0, "too_close_to_tell": 1}}, "HSE06 against r²SCAN": {"on_each_member's_sign": {"agree": 4, "disagree": 0}, "on_each_pair's_order": {"agree": 5, "disagree": 0, "too_close_to_tell": 1}, "mean_difference": -0.155, "mean_absolute_difference_as_percent_of_the_mean_size": 14.2, "mean_absolute_difference_in_changes_between_members_as_percent_of_their_mean_size": 7.4}, "DD-PBE0 against r²SCAN": {"on_each_member's_sign": {"agree": 3, "disagree": 0, "too_close_to_tell": 1}, "on_each_pair's_order": {"agree": 5, "disagree": 0, "too_close_to_tell": 1}, "mean_difference": -0.605, "mean_absolute_difference_as_percent_of_the_mean_size": 55.3, "mean_absolute_difference_in_changes_between_members_as_percent_of_their_mean_size": 27.3}, "HISS against r²SCAN": {"on_each_member's_sign": {"agree": 4, "disagree": 0}, "on_each_pair's_order": {"agree": 5, "disagree": 0, "too_close_to_tell": 1}, "mean_difference": -0.517, "mean_absolute_difference_as_percent_of_the_mean_size": 47.3, "mean_absolute_difference_in_changes_between_members_as_percent_of_their_mean_size": 8.7}, "HSE06, relaxed against r²SCAN": {"on_each_member's_sign": {"agree": 4, "disagree": 0}, "on_each_pair's_order": {"agree": 5, "disagree": 0, "too_close_to_tell": 1}, "mean_difference": -0.188, "mean_absolute_difference_as_percent_of_the_mean_size": 17.1, "mean_absolute_difference_in_changes_between_members_as_percent_of_their_mean_size": 3.7}}}, {"quantity": "the mean over sites of the energy at charge −1 of the hydroxyl beside trapped electrons, over H⁻'s, in eV", "methods_and_checks": ["Plane-wave PAW DFT, in periodic amorphous cells of about 72 metal atoms that a learned potential quenched and r²SCAN relaxed. r²SCAN found the structures, and the hybrids are single points there. DD-PBE0 has 1/ε∞ of exact exchange, and HISS is a double range-separated hybrid. \"HSE06, relaxed\" is no single point, but has each structure converged again in HSE06. At each charge DFT relaxed starting structures about the site, and for a full shell that stayed there a learned potential proposed more. The lowest form at the site was taken, which needn't be the lowest in the cell. Where hops were searched, it then settled, step by step, into any lower minimum that it reaches with its electrons kept, either over less than 0.2 eV or, if that minimum is no hop away, by a way no higher than its lowest hop. Values are for the settled form unless they say otherwise. H was searched throughout one sphere, of radius 3.5 Å about an O, so its forms lie at different places. At +1 it's a hydroxyl. At −1 it was searched as H⁻ on metal, and separately as a hydroxyl beside two electrons that metals trap within 4.2 Å of the H, and a level takes the lower of those in each method unless it says otherwise. That second search mostly began by drawing two metals together as the O between them made way. It had no learned potential, hops or settling, so how fast its form arises is unknown, and charge 0 wasn't started from it. A formation energy has the Fermi level at the conduction edge, counts O from ½O₂ and H from ½H₂ at rest, and has Kumagai and Oba's correction for a charge's images. A level (q/q′) is the Fermi level at which those charges tie. Levels are counted from the same method's conduction edge in the perfect cell, with its atoms at rest, so a negative one is in the gap and a positive one in the band. A site that has no such form, as one that traps nothing, has no value. Two sites of a cell that give the same values, as where they lead to one form, count once. The methods share their sites, so they can agree on a difference that is only the sites' scatter, and the margin is only about one standard error of a difference. From each method's conduction edge, 29 levels lay on average 0.57 eV higher in r²SCAN than in the RPA with G₀W₀'s edge, and 0.40 higher in HSE06 (19 and 14% of G₀W₀'s gap). DD-PBE0's and HISS's differed from the RPA's by 2 and 5% of it (root mean squares), though their gaps are 17% wider. In a larger sample r²SCAN's offset from the RPA was about 60% greater in Ga₂O₃ than in In-rich films, and HSE06's 35% (from seven and eight levels), so both probably understate a fall in levels with Ga. Shallow forms may ionise in a larger cell, and are commonest in films with little Ga. We found no measured thermodynamic level or formation energy of this defect in an amorphous film, so those and their trends with composition are unchecked. r²SCAN and HSE06 make H a shallow donor in crystalline ZnO, In₂O₃ and β-Ga₂O₃, as H or muonium is observed to be, while DD-PBE0 and HISS put its (+1/−1) level 0.3 eV under β-Ga₂O₃'s conduction edge. In dense amorphous InGaZnO₄ each method makes the lowest H⁺ stabler than the lowest H⁻ up to the conduction edge, in all eight cells, and in HSE06 no neutral atom was stable at any of 58 sites, as measured carriers and muons imply. A hydroxyl beside two trapped electrons, which was searched after that check, is stabler than the cell's lowest H⁺ at the edge in one of them in DD-PBE0 and HISS, and in none in r²SCAN or HSE06. With no bar set, H⁻'s filled level there (at the 50 or so sites where it stood out from the valence band) was on average 27% shallower in HSE06 than a measured state that grows with H but may be OH's, and 3 to 6% deeper in HISS and DD-PBE0. Five of hydrogen's harmonic wavenumbers in crystalline ZnO and In₂O₃ were 5.3% from measured ones in r²SCAN (root mean square, with the stretches' anharmonicity taken out), which just misses our bar of 5%. HSE06's gap of amorphous InGaZnO₄ is 21% under measured ones, and DD-PBE0's and HISS's are 8 to 9% over."], "members": [{"member": "In:Ga:Zn = 0:2:1, cooled at 10 K/ps", "note": "Over 30 of 32 sites, with a standard error of about 0.08. At 2 of those 30 sites it rests on a form that is shallow in r²SCAN, with a filled level over the conduction edge or within 0.3 eV of it, and half or more of such forms ionised in a larger cell.", "r²SCAN": -0.19, "HSE06": -0.22, "DD-PBE0": -0.17, "HISS": -0.09, "HSE06, relaxed": -0.22}, {"member": "In:Ga:Zn = 1:2:1, cooled at 10 K/ps", "note": "Over 32 of 32 sites, with a standard error of about 0.06. At 11 of those 32 sites it rests on a form that is shallow in r²SCAN, with a filled level over the conduction edge or within 0.3 eV of it, and half or more of such forms ionised in a larger cell.", "r²SCAN": -0.27, "HSE06": -0.32, "DD-PBE0": -0.28, "HISS": -0.17, "HSE06, relaxed": -0.32}, {"member": "In:Ga:Zn = 2:2:1, cooled at 10 K/ps", "note": "Over 29 of 32 sites, with a standard error of about 0.07. At 8 of those 29 sites it rests on a form that is shallow in r²SCAN, with a filled level over the conduction edge or within 0.3 eV of it, and half or more of such forms ionised in a larger cell.", "r²SCAN": -0.58, "HSE06": -0.64, "DD-PBE0": -0.61, "HISS": -0.5, "HSE06, relaxed": -0.64}, {"member": "In:Ga:Zn = 3:2:1, cooled at 10 K/ps", "note": "Over 29 of 32 sites, with a standard error of about 0.08. At 16 of those 29 sites it rests on a form that is shallow in r²SCAN, with a filled level over the conduction edge or within 0.3 eV of it, and half or more of such forms ionised in a larger cell.", "r²SCAN": -0.6, "HSE06": -0.65, "DD-PBE0": -0.62, "HISS": -0.47, "HSE06, relaxed": -0.67}], "agreement": {"margin": 0.12, "all methods": {"on_each_member's_sign": {"agree": 3, "disagree": 0, "too_close_to_tell": 1}, "on_each_pair's_order": {"agree": 4, "disagree": 0, "too_close_to_tell": 2}}, "HSE06 against r²SCAN": {"on_each_member's_sign": {"agree": 4, "disagree": 0}, "on_each_pair's_order": {"agree": 4, "disagree": 0, "too_close_to_tell": 2}, "mean_difference": -0.0475, "mean_absolute_difference_as_percent_of_the_mean_size": 11.6, "mean_absolute_difference_in_changes_between_members_as_percent_of_their_mean_size": 5.8}, "DD-PBE0 against r²SCAN": {"on_each_member's_sign": {"agree": 4, "disagree": 0}, "on_each_pair's_order": {"agree": 4, "disagree": 0, "too_close_to_tell": 2}, "mean_difference": -0.01, "mean_absolute_difference_as_percent_of_the_mean_size": 4.9, "mean_absolute_difference_in_changes_between_members_as_percent_of_their_mean_size": 10.4}, "HISS against r²SCAN": {"on_each_member's_sign": {"agree": 3, "disagree": 0, "too_close_to_tell": 1}, "on_each_pair's_order": {"agree": 4, "disagree": 0, "too_close_to_tell": 2}, "mean_difference": 0.102, "mean_absolute_difference_as_percent_of_the_mean_size": 25.0, "mean_absolute_difference_in_changes_between_members_as_percent_of_their_mean_size": 9.7}, "HSE06, relaxed against r²SCAN": {"on_each_member's_sign": {"agree": 4, "disagree": 0}, "on_each_pair's_order": {"agree": 4, "disagree": 0, "too_close_to_tell": 2}, "mean_difference": -0.0525, "mean_absolute_difference_as_percent_of_the_mean_size": 12.8, "mean_absolute_difference_in_changes_between_members_as_percent_of_their_mean_size": 8.4}}}, {"quantity": "the mean over sites of the barrier of the lowest hop found at charge +1 (the proton moves to another O), in eV", "methods_and_checks": ["Plane-wave PAW DFT, in periodic amorphous cells of about 72 metal atoms that a learned potential quenched and r²SCAN relaxed. r²SCAN found the structures, and the hybrids are single points there. DD-PBE0 has 1/ε∞ of exact exchange, and HISS is a double range-separated hybrid. \"HSE06, relaxed\" is no single point, but has each structure converged again in HSE06. At each charge DFT relaxed starting structures about the site, and for a full shell that stayed there a learned potential proposed more. The lowest form at the site was taken, which needn't be the lowest in the cell. Where hops were searched, it then settled, step by step, into any lower minimum that it reaches with its electrons kept, either over less than 0.2 eV or, if that minimum is no hop away, by a way no higher than its lowest hop. Values are for the settled form unless they say otherwise. H was searched throughout one sphere, of radius 3.5 Å about an O, so its forms lie at different places. At +1 it's a hydroxyl. At −1 it was searched as H⁻ on metal, and separately as a hydroxyl beside two electrons that metals trap within 4.2 Å of the H, and a level takes the lower of those in each method unless it says otherwise. That second search mostly began by drawing two metals together as the O between them made way. It had no learned potential, hops or settling, so how fast its form arises is unknown, and charge 0 wasn't started from it. A hop moves an O or H by over 1.5 Å to another site, or changes what an H is bonded to. It keeps any trapped electrons at every minimum and saddle on its way, and in r²SCAN has a barrier back of at least 0.15 eV. Its barrier is r²SCAN's highest saddle over the start, with no zero-point energy or correction for images. Where it has several, those within 0.1 eV of that one were tested too, and some lower ones, as where its prefactor is large. Its rate adds the waiting time over any of them that lengthens the wait by a quarter or more in some method. An untested one may still be the slowest. A rate is along that one way, and counts no time in any minimum but the start. A hop's end may fall further. A single hop may be undone, so these aren't the activation energies of diffusion. A hop is a site's lowest of its sort in r²SCAN, even where the defect would sooner ionise. A site has no value where none of that sort was converged, and may have none where its search suggests a lower one, so those that have one needn't be typical. Nor has it one in a method in which the hop is shallow, with a filled level at its start or a counted saddle over the conduction edge or within 0.3 eV of it. Two sites of a cell that give the same values, as where they lead to one form, count once. The methods share their sites, so they can agree on a difference that is only the sites' scatter, and the margin is only about one standard error of a difference. Against the RPA at the same structures, 36 barriers of defects with H were on average 12% lower in r²SCAN, and 7 to 8% in HSE06 and DD-PBE0, while HISS's scattered by 12%. For 24 of bare vacancies, the root mean square difference was 5% in HSE06 and DD-PBE0, 10% in r²SCAN and 14% in HISS. Converged again in cells eight times as large, in r²SCAN at the lower cutoff, 61 barriers moved by 0.10 eV (root mean square; 12% of their mean), and most where the defect rearranges the film widely. Nine more had saddles whose filled level lay over r²SCAN's conduction edge or within 0.3 eV of it, and at least four of those ionised. Even with their electrons kept at the defect, the nine fell by 25% on average (17% in HSE06 at those structures), and two by over 75%. We found no measurement of single hops in a film, or of H⁻'s, so only H⁺'s long-range diffusion was tested. For H⁺ in crystalline In₂O₃, HSE06's diffusivity at 450 °C was 6 times the measured one, within our bar of 30 times, but its activation energy was 44% (0.21 eV) too high, which misses our bar of 25%. In amorphous InGaZnO₄, HSE06's diffusivity (a geometric mean of eight cells) was off from four measured ones by a factor of 12 (from the logarithms' root mean square), within the bar of 30, being about 12 times too low at 100 °C and 19 times too high at 400. Its activation energy was 54% (0.44 eV) over the slope through those four, which misses the bar of 25%, and the other methods' were 46 to 68% over. The search was widened after the first comparison, in which HSE06 had a factor of 14 and 61%. The four are from one study, by way of a later paper's figure, of films rich in H whose ratio we took to be 1:1:1, and don't lie on one line: deuterium's slope up to 200 °C is 0.89 eV, and H's from 300 °C is 1.29. In crystalline ZnO, where we set no bar as measured slopes disagree, HSE06's diffusivity at 300 °C was about 85 times two measured ones, which traps may lower. Models of films' anneals and transistors' drift that were built on like calculations have missed their tests against measurements."], "members": [{"member": "In:Ga:Zn = 0:2:1, cooled at 10 K/ps", "note": "Over 28 of 32 sites, with a standard error of about 0.07.", "r²SCAN": 0.67, "HSE06": 0.7, "DD-PBE0": 0.73, "HISS": 0.78, "HSE06, relaxed": 0.7}, {"member": "In:Ga:Zn = 1:2:1, cooled at 10 K/ps", "note": "Over 29 of 32 sites, with a standard error of about 0.05.", "r²SCAN": 0.72, "HSE06": 0.74, "DD-PBE0": 0.75, "HISS": 0.8, "HSE06, relaxed": 0.74}, {"member": "In:Ga:Zn = 2:2:1, cooled at 10 K/ps", "note": "Over 30 of 32 sites, with a standard error of about 0.04.", "r²SCAN": 0.66, "HSE06": 0.67, "DD-PBE0": 0.68, "HISS": 0.73, "HSE06, relaxed": 0.66}, {"member": "In:Ga:Zn = 3:2:1, cooled at 10 K/ps", "note": "Over 31 of 32 sites, with a standard error of about 0.05.", "r²SCAN": 0.63, "HSE06": 0.66, "DD-PBE0": 0.67, "HISS": 0.74, "HSE06, relaxed": 0.66}], "agreement": {"margin": 0.1, "all methods": {"on_each_member's_sign": {"agree": 4, "disagree": 0}, "on_each_pair's_order": {"agree": 0, "disagree": 0, "too_close_to_tell": 6}}, "HSE06 against r²SCAN": {"on_each_member's_sign": {"agree": 4, "disagree": 0}, "on_each_pair's_order": {"agree": 0, "disagree": 0, "too_close_to_tell": 6}, "mean_difference": 0.0225, "mean_absolute_difference_as_percent_of_the_mean_size": 3.4, "mean_absolute_difference_in_changes_between_members_as_percent_of_their_mean_size": null}, "DD-PBE0 against r²SCAN": {"on_each_member's_sign": {"agree": 4, "disagree": 0}, "on_each_pair's_order": {"agree": 0, "disagree": 0, "too_close_to_tell": 6}, "mean_difference": 0.0375, "mean_absolute_difference_as_percent_of_the_mean_size": 5.6, "mean_absolute_difference_in_changes_between_members_as_percent_of_their_mean_size": null}, "HISS against r²SCAN": {"on_each_member's_sign": {"agree": 4, "disagree": 0}, "on_each_pair's_order": {"agree": 0, "disagree": 0, "too_close_to_tell": 6}, "mean_difference": 0.0925, "mean_absolute_difference_as_percent_of_the_mean_size": 13.8, "mean_absolute_difference_in_changes_between_members_as_percent_of_their_mean_size": null}, "HSE06, relaxed against r²SCAN": {"on_each_member's_sign": {"agree": 4, "disagree": 0}, "on_each_pair's_order": {"agree": 0, "disagree": 0, "too_close_to_tell": 6}, "mean_difference": 0.02, "mean_absolute_difference_as_percent_of_the_mean_size": 3.0, "mean_absolute_difference_in_changes_between_members_as_percent_of_their_mean_size": null}}}, {"quantity": "the mean over sites of log10 of the rate per second of the lowest hop found at charge +1 (the proton moves to another O), at 400 °C", "methods_and_checks": ["Plane-wave PAW DFT, in periodic amorphous cells of about 72 metal atoms that a learned potential quenched and r²SCAN relaxed. r²SCAN found the structures, and the hybrids are single points there. DD-PBE0 has 1/ε∞ of exact exchange, and HISS is a double range-separated hybrid. \"HSE06, relaxed\" is no single point, but has each structure converged again in HSE06. At each charge DFT relaxed starting structures about the site, and for a full shell that stayed there a learned potential proposed more. The lowest form at the site was taken, which needn't be the lowest in the cell. Where hops were searched, it then settled, step by step, into any lower minimum that it reaches with its electrons kept, either over less than 0.2 eV or, if that minimum is no hop away, by a way no higher than its lowest hop. Values are for the settled form unless they say otherwise. H was searched throughout one sphere, of radius 3.5 Å about an O, so its forms lie at different places. At +1 it's a hydroxyl. At −1 it was searched as H⁻ on metal, and separately as a hydroxyl beside two electrons that metals trap within 4.2 Å of the H, and a level takes the lower of those in each method unless it says otherwise. That second search mostly began by drawing two metals together as the O between them made way. It had no learned potential, hops or settling, so how fast its form arises is unknown, and charge 0 wasn't started from it. A hop moves an O or H by over 1.5 Å to another site, or changes what an H is bonded to. It keeps any trapped electrons at every minimum and saddle on its way, and in r²SCAN has a barrier back of at least 0.15 eV. Its barrier is r²SCAN's highest saddle over the start, with no zero-point energy or correction for images. Where it has several, those within 0.1 eV of that one were tested too, and some lower ones, as where its prefactor is large. Its rate adds the waiting time over any of them that lengthens the wait by a quarter or more in some method. An untested one may still be the slowest. A rate is along that one way, and counts no time in any minimum but the start. A hop's end may fall further. A single hop may be undone, so these aren't the activation energies of diffusion. A hop is a site's lowest of its sort in r²SCAN, even where the defect would sooner ionise. A site has no value where none of that sort was converged, and may have none where its search suggests a lower one, so those that have one needn't be typical. Nor has it one in a method in which the hop is shallow, with a filled level at its start or a counted saddle over the conduction edge or within 0.3 eV of it. Rates are from harmonic transition-state theory with quantum modes and no thermal expansion, times Skodje and Truhlar's tunnelling factor for a parabolic barrier. A prefactor is one saddle's rate divided by exp(−barrier/kT), so it includes the zero-point energy, which the barrier leaves out. Every method's rate has r²SCAN's prefactor, in which any other mode within 15 cm⁻¹ of zero counts as 15. Two sites of a cell that give the same values, as where they lead to one form, count once. The methods share their sites, so they can agree on a difference that is only the sites' scatter, and the margin is only about one standard error of a difference. Against the RPA at the same structures, 36 barriers of defects with H were on average 12% lower in r²SCAN, and 7 to 8% in HSE06 and DD-PBE0, while HISS's scattered by 12%. For 24 of bare vacancies, the root mean square difference was 5% in HSE06 and DD-PBE0, 10% in r²SCAN and 14% in HISS. Converged again in cells eight times as large, in r²SCAN at the lower cutoff, 61 barriers moved by 0.10 eV (root mean square; 12% of their mean), and most where the defect rearranges the film widely. Nine more had saddles whose filled level lay over r²SCAN's conduction edge or within 0.3 eV of it, and at least four of those ionised. Even with their electrons kept at the defect, the nine fell by 25% on average (17% in HSE06 at those structures), and two by over 75%. We found no measurement of single hops in a film, or of H⁻'s, so only H⁺'s long-range diffusion was tested. For H⁺ in crystalline In₂O₃, HSE06's diffusivity at 450 °C was 6 times the measured one, within our bar of 30 times, but its activation energy was 44% (0.21 eV) too high, which misses our bar of 25%. In amorphous InGaZnO₄, HSE06's diffusivity (a geometric mean of eight cells) was off from four measured ones by a factor of 12 (from the logarithms' root mean square), within the bar of 30, being about 12 times too low at 100 °C and 19 times too high at 400. Its activation energy was 54% (0.44 eV) over the slope through those four, which misses the bar of 25%, and the other methods' were 46 to 68% over. The search was widened after the first comparison, in which HSE06 had a factor of 14 and 61%. The four are from one study, by way of a later paper's figure, of films rich in H whose ratio we took to be 1:1:1, and don't lie on one line: deuterium's slope up to 200 °C is 0.89 eV, and H's from 300 °C is 1.29. In crystalline ZnO, where we set no bar as measured slopes disagree, HSE06's diffusivity at 300 °C was about 85 times two measured ones, which traps may lower. Models of films' anneals and transistors' drift that were built on like calculations have missed their tests against measurements."], "members": [{"member": "In:Ga:Zn = 0:2:1, cooled at 10 K/ps", "note": "Over 27 of 32 sites, with a standard error of about 0.38.", "r²SCAN": 8.8, "HSE06": 8.6, "DD-PBE0": 8.4, "HISS": 8.1, "HSE06, relaxed": 8.6}, {"member": "In:Ga:Zn = 1:2:1, cooled at 10 K/ps", "note": "Over 29 of 32 sites, with a standard error of about 0.35. At 1 of the 32 sites the hop is too fast for the theory in some method, and the mean takes its formula's rate all the same, up to kT/h.", "r²SCAN": 8.1, "HSE06": 8.0, "DD-PBE0": 7.9, "HISS": 7.6, "HSE06, relaxed": 8.0}, {"member": "In:Ga:Zn = 2:2:1, cooled at 10 K/ps", "note": "Over 30 of 32 sites, with a standard error of about 0.32. At 1 of the 32 sites the hop is too fast for the theory in some method, and the mean takes its formula's rate all the same, up to kT/h.", "r²SCAN": 8.7, "HSE06": 8.6, "DD-PBE0": 8.5, "HISS": 8.2, "HSE06, relaxed": 8.6}, {"member": "In:Ga:Zn = 3:2:1, cooled at 10 K/ps", "note": "Over 31 of 32 sites, with a standard error of about 0.37. At 2 of the 32 sites the hop is too fast for the theory in some method, and the mean takes its formula's rate all the same, up to kT/h.", "r²SCAN": 8.9, "HSE06": 8.6, "DD-PBE0": 8.5, "HISS": 8.0, "HSE06, relaxed": 8.6}], "agreement": {"margin": 0.53, "all methods": {"on_each_member's_sign": {"agree": 4, "disagree": 0}, "on_each_pair's_order": {"agree": 1, "disagree": 0, "too_close_to_tell": 5}}, "HSE06 against r²SCAN": {"on_each_member's_sign": {"agree": 4, "disagree": 0}, "on_each_pair's_order": {"agree": 3, "disagree": 0, "too_close_to_tell": 3}, "mean_difference": -0.175, "mean_absolute_difference_as_percent_of_the_mean_size": 2.0, "mean_absolute_difference_in_changes_between_members_as_percent_of_their_mean_size": null}, "DD-PBE0 against r²SCAN": {"on_each_member's_sign": {"agree": 4, "disagree": 0}, "on_each_pair's_order": {"agree": 2, "disagree": 0, "too_close_to_tell": 4}, "mean_difference": -0.3, "mean_absolute_difference_as_percent_of_the_mean_size": 3.5, "mean_absolute_difference_in_changes_between_members_as_percent_of_their_mean_size": null}, "HISS against r²SCAN": {"on_each_member's_sign": {"agree": 4, "disagree": 0}, "on_each_pair's_order": {"agree": 1, "disagree": 0, "too_close_to_tell": 5}, "mean_difference": -0.65, "mean_absolute_difference_as_percent_of_the_mean_size": 7.5, "mean_absolute_difference_in_changes_between_members_as_percent_of_their_mean_size": null}, "HSE06, relaxed against r²SCAN": {"on_each_member's_sign": {"agree": 4, "disagree": 0}, "on_each_pair's_order": {"agree": 3, "disagree": 0, "too_close_to_tell": 3}, "mean_difference": -0.175, "mean_absolute_difference_as_percent_of_the_mean_size": 2.0, "mean_absolute_difference_in_changes_between_members_as_percent_of_their_mean_size": null}}}, {"quantity": "the mean over sites of the barrier of the lowest hop found at charge −1 (H moves among the metals), in eV", "methods_and_checks": ["Plane-wave PAW DFT, in periodic amorphous cells of about 72 metal atoms that a learned potential quenched and r²SCAN relaxed. r²SCAN found the structures, and the hybrids are single points there. DD-PBE0 has 1/ε∞ of exact exchange, and HISS is a double range-separated hybrid. \"HSE06, relaxed\" is no single point, but has each structure converged again in HSE06. At each charge DFT relaxed starting structures about the site, and for a full shell that stayed there a learned potential proposed more. The lowest form at the site was taken, which needn't be the lowest in the cell. Where hops were searched, it then settled, step by step, into any lower minimum that it reaches with its electrons kept, either over less than 0.2 eV or, if that minimum is no hop away, by a way no higher than its lowest hop. Values are for the settled form unless they say otherwise. H was searched throughout one sphere, of radius 3.5 Å about an O, so its forms lie at different places. At +1 it's a hydroxyl. At −1 it was searched as H⁻ on metal, and separately as a hydroxyl beside two electrons that metals trap within 4.2 Å of the H, and a level takes the lower of those in each method unless it says otherwise. That second search mostly began by drawing two metals together as the O between them made way. It had no learned potential, hops or settling, so how fast its form arises is unknown, and charge 0 wasn't started from it. A hop moves an O or H by over 1.5 Å to another site, or changes what an H is bonded to. It keeps any trapped electrons at every minimum and saddle on its way, and in r²SCAN has a barrier back of at least 0.15 eV. Its barrier is r²SCAN's highest saddle over the start, with no zero-point energy or correction for images. Where it has several, those within 0.1 eV of that one were tested too, and some lower ones, as where its prefactor is large. Its rate adds the waiting time over any of them that lengthens the wait by a quarter or more in some method. An untested one may still be the slowest. A rate is along that one way, and counts no time in any minimum but the start. A hop's end may fall further. A single hop may be undone, so these aren't the activation energies of diffusion. A hop is a site's lowest of its sort in r²SCAN, even where the defect would sooner ionise. A site has no value where none of that sort was converged, and may have none where its search suggests a lower one, so those that have one needn't be typical. Nor has it one in a method in which the hop is shallow, with a filled level at its start or a counted saddle over the conduction edge or within 0.3 eV of it. Two sites of a cell that give the same values, as where they lead to one form, count once. The methods share their sites, so they can agree on a difference that is only the sites' scatter, and the margin is only about one standard error of a difference. Against the RPA at the same structures, 36 barriers of defects with H were on average 12% lower in r²SCAN, and 7 to 8% in HSE06 and DD-PBE0, while HISS's scattered by 12%. For 24 of bare vacancies, the root mean square difference was 5% in HSE06 and DD-PBE0, 10% in r²SCAN and 14% in HISS. Converged again in cells eight times as large, in r²SCAN at the lower cutoff, 61 barriers moved by 0.10 eV (root mean square; 12% of their mean), and most where the defect rearranges the film widely. Nine more had saddles whose filled level lay over r²SCAN's conduction edge or within 0.3 eV of it, and at least four of those ionised. Even with their electrons kept at the defect, the nine fell by 25% on average (17% in HSE06 at those structures), and two by over 75%. We found no measurement of single hops in a film, or of H⁻'s, so only H⁺'s long-range diffusion was tested. For H⁺ in crystalline In₂O₃, HSE06's diffusivity at 450 °C was 6 times the measured one, within our bar of 30 times, but its activation energy was 44% (0.21 eV) too high, which misses our bar of 25%. In amorphous InGaZnO₄, HSE06's diffusivity (a geometric mean of eight cells) was off from four measured ones by a factor of 12 (from the logarithms' root mean square), within the bar of 30, being about 12 times too low at 100 °C and 19 times too high at 400. Its activation energy was 54% (0.44 eV) over the slope through those four, which misses the bar of 25%, and the other methods' were 46 to 68% over. The search was widened after the first comparison, in which HSE06 had a factor of 14 and 61%. The four are from one study, by way of a later paper's figure, of films rich in H whose ratio we took to be 1:1:1, and don't lie on one line: deuterium's slope up to 200 °C is 0.89 eV, and H's from 300 °C is 1.29. In crystalline ZnO, where we set no bar as measured slopes disagree, HSE06's diffusivity at 300 °C was about 85 times two measured ones, which traps may lower. Models of films' anneals and transistors' drift that were built on like calculations have missed their tests against measurements."], "members": [{"member": "In:Ga:Zn = 0:2:1, cooled at 10 K/ps", "note": "Over 29 of 32 sites, with a standard error of about 0.05.", "r²SCAN": 0.82, "HSE06": 0.83, "DD-PBE0": 0.84, "HISS": 0.87, "HSE06, relaxed": 0.83}, {"member": "In:Ga:Zn = 1:2:1, cooled at 10 K/ps", "note": "Over 27 of 32 sites, with a standard error of about 0.09. In r²SCAN the defect would probably ionise first at 2 of them.", "r²SCAN": 0.84, "HSE06": 0.86, "DD-PBE0": 0.88, "HISS": 0.94, "HSE06, relaxed": 0.86}, {"member": "In:Ga:Zn = 2:2:1, cooled at 10 K/ps", "note": "Over 27 of 32 sites, with a standard error of about 0.05. In r²SCAN the defect would probably ionise first at 2 of them.", "r²SCAN": 0.62, "HSE06": 0.62, "DD-PBE0": 0.63, "HISS": 0.68, "HSE06, relaxed": 0.62}, {"member": "In:Ga:Zn = 3:2:1, cooled at 10 K/ps", "note": "Over 28 of 32 sites, with a standard error of about 0.07. In r²SCAN the defect would probably ionise first at 7 of them.", "r²SCAN": 0.76, "HSE06": 0.78, "DD-PBE0": 0.79, "HISS": 0.84, "HSE06, relaxed": 0.78}], "agreement": {"margin": 0.12, "all methods": {"on_each_member's_sign": {"agree": 4, "disagree": 0}, "on_each_pair's_order": {"agree": 3, "disagree": 0, "too_close_to_tell": 3}}, "HSE06 against r²SCAN": {"on_each_member's_sign": {"agree": 4, "disagree": 0}, "on_each_pair's_order": {"agree": 3, "disagree": 0, "too_close_to_tell": 3}, "mean_difference": 0.0125, "mean_absolute_difference_as_percent_of_the_mean_size": 1.6, "mean_absolute_difference_in_changes_between_members_as_percent_of_their_mean_size": null}, "DD-PBE0 against r²SCAN": {"on_each_member's_sign": {"agree": 4, "disagree": 0}, "on_each_pair's_order": {"agree": 3, "disagree": 0, "too_close_to_tell": 3}, "mean_difference": 0.025, "mean_absolute_difference_as_percent_of_the_mean_size": 3.3, "mean_absolute_difference_in_changes_between_members_as_percent_of_their_mean_size": null}, "HISS against r²SCAN": {"on_each_member's_sign": {"agree": 4, "disagree": 0}, "on_each_pair's_order": {"agree": 3, "disagree": 0, "too_close_to_tell": 3}, "mean_difference": 0.0725, "mean_absolute_difference_as_percent_of_the_mean_size": 9.5, "mean_absolute_difference_in_changes_between_members_as_percent_of_their_mean_size": null}, "HSE06, relaxed against r²SCAN": {"on_each_member's_sign": {"agree": 4, "disagree": 0}, "on_each_pair's_order": {"agree": 3, "disagree": 0, "too_close_to_tell": 3}, "mean_difference": 0.0125, "mean_absolute_difference_as_percent_of_the_mean_size": 1.6, "mean_absolute_difference_in_changes_between_members_as_percent_of_their_mean_size": null}}}, {"quantity": "the mean over sites of log10 of the rate per second of the lowest hop found at charge −1 (H moves among the metals), at 400 °C", "methods_and_checks": ["Plane-wave PAW DFT, in periodic amorphous cells of about 72 metal atoms that a learned potential quenched and r²SCAN relaxed. r²SCAN found the structures, and the hybrids are single points there. DD-PBE0 has 1/ε∞ of exact exchange, and HISS is a double range-separated hybrid. \"HSE06, relaxed\" is no single point, but has each structure converged again in HSE06. At each charge DFT relaxed starting structures about the site, and for a full shell that stayed there a learned potential proposed more. The lowest form at the site was taken, which needn't be the lowest in the cell. Where hops were searched, it then settled, step by step, into any lower minimum that it reaches with its electrons kept, either over less than 0.2 eV or, if that minimum is no hop away, by a way no higher than its lowest hop. Values are for the settled form unless they say otherwise. H was searched throughout one sphere, of radius 3.5 Å about an O, so its forms lie at different places. At +1 it's a hydroxyl. At −1 it was searched as H⁻ on metal, and separately as a hydroxyl beside two electrons that metals trap within 4.2 Å of the H, and a level takes the lower of those in each method unless it says otherwise. That second search mostly began by drawing two metals together as the O between them made way. It had no learned potential, hops or settling, so how fast its form arises is unknown, and charge 0 wasn't started from it. A hop moves an O or H by over 1.5 Å to another site, or changes what an H is bonded to. It keeps any trapped electrons at every minimum and saddle on its way, and in r²SCAN has a barrier back of at least 0.15 eV. Its barrier is r²SCAN's highest saddle over the start, with no zero-point energy or correction for images. Where it has several, those within 0.1 eV of that one were tested too, and some lower ones, as where its prefactor is large. Its rate adds the waiting time over any of them that lengthens the wait by a quarter or more in some method. An untested one may still be the slowest. A rate is along that one way, and counts no time in any minimum but the start. A hop's end may fall further. A single hop may be undone, so these aren't the activation energies of diffusion. A hop is a site's lowest of its sort in r²SCAN, even where the defect would sooner ionise. A site has no value where none of that sort was converged, and may have none where its search suggests a lower one, so those that have one needn't be typical. Nor has it one in a method in which the hop is shallow, with a filled level at its start or a counted saddle over the conduction edge or within 0.3 eV of it. Rates are from harmonic transition-state theory with quantum modes and no thermal expansion, times Skodje and Truhlar's tunnelling factor for a parabolic barrier. A prefactor is one saddle's rate divided by exp(−barrier/kT), so it includes the zero-point energy, which the barrier leaves out. Every method's rate has r²SCAN's prefactor, in which any other mode within 15 cm⁻¹ of zero counts as 15. Two sites of a cell that give the same values, as where they lead to one form, count once. The methods share their sites, so they can agree on a difference that is only the sites' scatter, and the margin is only about one standard error of a difference. Against the RPA at the same structures, 36 barriers of defects with H were on average 12% lower in r²SCAN, and 7 to 8% in HSE06 and DD-PBE0, while HISS's scattered by 12%. For 24 of bare vacancies, the root mean square difference was 5% in HSE06 and DD-PBE0, 10% in r²SCAN and 14% in HISS. Converged again in cells eight times as large, in r²SCAN at the lower cutoff, 61 barriers moved by 0.10 eV (root mean square; 12% of their mean), and most where the defect rearranges the film widely. Nine more had saddles whose filled level lay over r²SCAN's conduction edge or within 0.3 eV of it, and at least four of those ionised. Even with their electrons kept at the defect, the nine fell by 25% on average (17% in HSE06 at those structures), and two by over 75%. We found no measurement of single hops in a film, or of H⁻'s, so only H⁺'s long-range diffusion was tested. For H⁺ in crystalline In₂O₃, HSE06's diffusivity at 450 °C was 6 times the measured one, within our bar of 30 times, but its activation energy was 44% (0.21 eV) too high, which misses our bar of 25%. In amorphous InGaZnO₄, HSE06's diffusivity (a geometric mean of eight cells) was off from four measured ones by a factor of 12 (from the logarithms' root mean square), within the bar of 30, being about 12 times too low at 100 °C and 19 times too high at 400. Its activation energy was 54% (0.44 eV) over the slope through those four, which misses the bar of 25%, and the other methods' were 46 to 68% over. The search was widened after the first comparison, in which HSE06 had a factor of 14 and 61%. The four are from one study, by way of a later paper's figure, of films rich in H whose ratio we took to be 1:1:1, and don't lie on one line: deuterium's slope up to 200 °C is 0.89 eV, and H's from 300 °C is 1.29. In crystalline ZnO, where we set no bar as measured slopes disagree, HSE06's diffusivity at 300 °C was about 85 times two measured ones, which traps may lower. Models of films' anneals and transistors' drift that were built on like calculations have missed their tests against measurements."], "members": [{"member": "In:Ga:Zn = 0:2:1, cooled at 10 K/ps", "note": "Over 29 of 32 sites, with a standard error of about 0.39.", "r²SCAN": 6.9, "HSE06": 6.8, "DD-PBE0": 6.7, "HISS": 6.5, "HSE06, relaxed": 6.8}, {"member": "In:Ga:Zn = 1:2:1, cooled at 10 K/ps", "note": "Over 28 of 32 sites, with a standard error of about 0.60. In r²SCAN the defect would probably ionise first at 2 of them.", "r²SCAN": 6.9, "HSE06": 6.8, "DD-PBE0": 6.6, "HISS": 6.2, "HSE06, relaxed": 6.8}, {"member": "In:Ga:Zn = 2:2:1, cooled at 10 K/ps", "note": "Over 26 of 32 sites, with a standard error of about 0.35. In r²SCAN the defect would probably ionise first at 1 of them.", "r²SCAN": 8.5, "HSE06": 8.4, "DD-PBE0": 8.3, "HISS": 8.0, "HSE06, relaxed": 8.4}, {"member": "In:Ga:Zn = 3:2:1, cooled at 10 K/ps", "note": "Over 28 of 32 sites, with a standard error of about 0.52. In r²SCAN the defect would probably ionise first at 7 of them.", "r²SCAN": 7.2, "HSE06": 7.1, "DD-PBE0": 7.0, "HISS": 6.6, "HSE06, relaxed": 7.1}], "agreement": {"margin": 0.86, "all methods": {"on_each_member's_sign": {"agree": 4, "disagree": 0}, "on_each_pair's_order": {"agree": 3, "disagree": 0, "too_close_to_tell": 3}}, "HSE06 against r²SCAN": {"on_each_member's_sign": {"agree": 4, "disagree": 0}, "on_each_pair's_order": {"agree": 3, "disagree": 0, "too_close_to_tell": 3}, "mean_difference": -0.1, "mean_absolute_difference_as_percent_of_the_mean_size": 1.4, "mean_absolute_difference_in_changes_between_members_as_percent_of_their_mean_size": null}, "DD-PBE0 against r²SCAN": {"on_each_member's_sign": {"agree": 4, "disagree": 0}, "on_each_pair's_order": {"agree": 3, "disagree": 0, "too_close_to_tell": 3}, "mean_difference": -0.225, "mean_absolute_difference_as_percent_of_the_mean_size": 3.1, "mean_absolute_difference_in_changes_between_members_as_percent_of_their_mean_size": null}, "HISS against r²SCAN": {"on_each_member's_sign": {"agree": 4, "disagree": 0}, "on_each_pair's_order": {"agree": 3, "disagree": 0, "too_close_to_tell": 3}, "mean_difference": -0.55, "mean_absolute_difference_as_percent_of_the_mean_size": 7.5, "mean_absolute_difference_in_changes_between_members_as_percent_of_their_mean_size": null}, "HSE06, relaxed against r²SCAN": {"on_each_member's_sign": {"agree": 4, "disagree": 0}, "on_each_pair's_order": {"agree": 3, "disagree": 0, "too_close_to_tell": 3}, "mean_difference": -0.1, "mean_absolute_difference_as_percent_of_the_mean_size": 1.4, "mean_absolute_difference_in_changes_between_members_as_percent_of_their_mean_size": null}}}, {"quantity": "the mean over sites of the barrier of the lowest hop found at charge −1 (from H on metal to a hydroxyl), in eV", "methods_and_checks": ["Plane-wave PAW DFT, in periodic amorphous cells of about 72 metal atoms that a learned potential quenched and r²SCAN relaxed. r²SCAN found the structures, and the hybrids are single points there. DD-PBE0 has 1/ε∞ of exact exchange, and HISS is a double range-separated hybrid. \"HSE06, relaxed\" is no single point, but has each structure converged again in HSE06. At each charge DFT relaxed starting structures about the site, and for a full shell that stayed there a learned potential proposed more. The lowest form at the site was taken, which needn't be the lowest in the cell. Where hops were searched, it then settled, step by step, into any lower minimum that it reaches with its electrons kept, either over less than 0.2 eV or, if that minimum is no hop away, by a way no higher than its lowest hop. Values are for the settled form unless they say otherwise. H was searched throughout one sphere, of radius 3.5 Å about an O, so its forms lie at different places. At +1 it's a hydroxyl. At −1 it was searched as H⁻ on metal, and separately as a hydroxyl beside two electrons that metals trap within 4.2 Å of the H, and a level takes the lower of those in each method unless it says otherwise. That second search mostly began by drawing two metals together as the O between them made way. It had no learned potential, hops or settling, so how fast its form arises is unknown, and charge 0 wasn't started from it. A hop moves an O or H by over 1.5 Å to another site, or changes what an H is bonded to. It keeps any trapped electrons at every minimum and saddle on its way, and in r²SCAN has a barrier back of at least 0.15 eV. Its barrier is r²SCAN's highest saddle over the start, with no zero-point energy or correction for images. Where it has several, those within 0.1 eV of that one were tested too, and some lower ones, as where its prefactor is large. Its rate adds the waiting time over any of them that lengthens the wait by a quarter or more in some method. An untested one may still be the slowest. A rate is along that one way, and counts no time in any minimum but the start. A hop's end may fall further. A single hop may be undone, so these aren't the activation energies of diffusion. A hop is a site's lowest of its sort in r²SCAN, even where the defect would sooner ionise. A site has no value where none of that sort was converged, and may have none where its search suggests a lower one, so those that have one needn't be typical. Nor has it one in a method in which the hop is shallow, with a filled level at its start or a counted saddle over the conduction edge or within 0.3 eV of it. Two sites of a cell that give the same values, as where they lead to one form, count once. The methods share their sites, so they can agree on a difference that is only the sites' scatter, and the margin is only about one standard error of a difference. Against the RPA at the same structures, 36 barriers of defects with H were on average 12% lower in r²SCAN, and 7 to 8% in HSE06 and DD-PBE0, while HISS's scattered by 12%. For 24 of bare vacancies, the root mean square difference was 5% in HSE06 and DD-PBE0, 10% in r²SCAN and 14% in HISS. Converged again in cells eight times as large, in r²SCAN at the lower cutoff, 61 barriers moved by 0.10 eV (root mean square; 12% of their mean), and most where the defect rearranges the film widely. Nine more had saddles whose filled level lay over r²SCAN's conduction edge or within 0.3 eV of it, and at least four of those ionised. Even with their electrons kept at the defect, the nine fell by 25% on average (17% in HSE06 at those structures), and two by over 75%. We found no measurement of single hops in a film, or of H⁻'s, so only H⁺'s long-range diffusion was tested. For H⁺ in crystalline In₂O₃, HSE06's diffusivity at 450 °C was 6 times the measured one, within our bar of 30 times, but its activation energy was 44% (0.21 eV) too high, which misses our bar of 25%. In amorphous InGaZnO₄, HSE06's diffusivity (a geometric mean of eight cells) was off from four measured ones by a factor of 12 (from the logarithms' root mean square), within the bar of 30, being about 12 times too low at 100 °C and 19 times too high at 400. Its activation energy was 54% (0.44 eV) over the slope through those four, which misses the bar of 25%, and the other methods' were 46 to 68% over. The search was widened after the first comparison, in which HSE06 had a factor of 14 and 61%. The four are from one study, by way of a later paper's figure, of films rich in H whose ratio we took to be 1:1:1, and don't lie on one line: deuterium's slope up to 200 °C is 0.89 eV, and H's from 300 °C is 1.29. In crystalline ZnO, where we set no bar as measured slopes disagree, HSE06's diffusivity at 300 °C was about 85 times two measured ones, which traps may lower. Models of films' anneals and transistors' drift that were built on like calculations have missed their tests against measurements."], "members": [{"member": "In:Ga:Zn = 0:2:1, cooled at 10 K/ps", "note": "Over 19 of 32 sites, with a standard error of about 0.10.", "r²SCAN": 1.51, "HSE06": 1.58, "DD-PBE0": 1.66, "HISS": 1.79, "HSE06, relaxed": 1.58}, {"member": "In:Ga:Zn = 1:2:1, cooled at 10 K/ps", "note": "Over 14 of 32 sites, with a standard error of about 0.09. In r²SCAN the defect would probably ionise first at 1 of them, and the hop is shallow at 5 of them, where a larger cell would probably lower its barrier.", "HSE06": 1.19, "DD-PBE0": 1.24, "HISS": 1.38, "HSE06, relaxed": 1.19}, {"member": "In:Ga:Zn = 2:2:1, cooled at 10 K/ps", "note": "Over 11 of 32 sites, with a standard error of about 0.07. In r²SCAN the defect would probably ionise first at 1 of them, and the hop is shallow at 7 of them, where a larger cell would probably lower its barrier.", "HSE06": 1.21, "DD-PBE0": 1.26, "HISS": 1.44, "HSE06, relaxed": 1.21}, {"member": "In:Ga:Zn = 3:2:1, cooled at 10 K/ps", "note": "Over 13 of 32 sites, with a standard error of about 0.09. In r²SCAN the defect would probably ionise first at 3 of them, and the hop is shallow at 7 of them, where a larger cell would probably lower its barrier.", "HSE06": 0.95, "DD-PBE0": 0.98, "HISS": 1.16, "HSE06, relaxed": 0.95}], "agreement": {"margin": 0.15, "all methods": {"on_each_member's_sign": {"agree": 4, "disagree": 0}, "on_each_pair's_order": {"agree": 5, "disagree": 0, "too_close_to_tell": 1}}, "DD-PBE0 against HSE06": {"on_each_member's_sign": {"agree": 4, "disagree": 0}, "on_each_pair's_order": {"agree": 5, "disagree": 0, "too_close_to_tell": 1}, "mean_difference": 0.0525, "mean_absolute_difference_as_percent_of_the_mean_size": 4.3, "mean_absolute_difference_in_changes_between_members_as_percent_of_their_mean_size": 7.9}, "HISS against HSE06": {"on_each_member's_sign": {"agree": 4, "disagree": 0}, "on_each_pair's_order": {"agree": 5, "disagree": 0, "too_close_to_tell": 1}, "mean_difference": 0.21, "mean_absolute_difference_as_percent_of_the_mean_size": 17.0, "mean_absolute_difference_in_changes_between_members_as_percent_of_their_mean_size": 6.3}, "HSE06, relaxed against HSE06": {"on_each_member's_sign": {"agree": 4, "disagree": 0}, "on_each_pair's_order": {"agree": 5, "disagree": 0, "too_close_to_tell": 1}, "mean_difference": 0.0, "mean_absolute_difference_as_percent_of_the_mean_size": 0.0, "mean_absolute_difference_in_changes_between_members_as_percent_of_their_mean_size": 0.0}}}, {"quantity": "the mean over sites of log10 of the rate per second of the lowest hop found at charge −1 (from H on metal to a hydroxyl), at 400 °C", "methods_and_checks": ["Plane-wave PAW DFT, in periodic amorphous cells of about 72 metal atoms that a learned potential quenched and r²SCAN relaxed. r²SCAN found the structures, and the hybrids are single points there. DD-PBE0 has 1/ε∞ of exact exchange, and HISS is a double range-separated hybrid. \"HSE06, relaxed\" is no single point, but has each structure converged again in HSE06. At each charge DFT relaxed starting structures about the site, and for a full shell that stayed there a learned potential proposed more. The lowest form at the site was taken, which needn't be the lowest in the cell. Where hops were searched, it then settled, step by step, into any lower minimum that it reaches with its electrons kept, either over less than 0.2 eV or, if that minimum is no hop away, by a way no higher than its lowest hop. Values are for the settled form unless they say otherwise. H was searched throughout one sphere, of radius 3.5 Å about an O, so its forms lie at different places. At +1 it's a hydroxyl. At −1 it was searched as H⁻ on metal, and separately as a hydroxyl beside two electrons that metals trap within 4.2 Å of the H, and a level takes the lower of those in each method unless it says otherwise. That second search mostly began by drawing two metals together as the O between them made way. It had no learned potential, hops or settling, so how fast its form arises is unknown, and charge 0 wasn't started from it. A hop moves an O or H by over 1.5 Å to another site, or changes what an H is bonded to. It keeps any trapped electrons at every minimum and saddle on its way, and in r²SCAN has a barrier back of at least 0.15 eV. Its barrier is r²SCAN's highest saddle over the start, with no zero-point energy or correction for images. Where it has several, those within 0.1 eV of that one were tested too, and some lower ones, as where its prefactor is large. Its rate adds the waiting time over any of them that lengthens the wait by a quarter or more in some method. An untested one may still be the slowest. A rate is along that one way, and counts no time in any minimum but the start. A hop's end may fall further. A single hop may be undone, so these aren't the activation energies of diffusion. A hop is a site's lowest of its sort in r²SCAN, even where the defect would sooner ionise. A site has no value where none of that sort was converged, and may have none where its search suggests a lower one, so those that have one needn't be typical. Nor has it one in a method in which the hop is shallow, with a filled level at its start or a counted saddle over the conduction edge or within 0.3 eV of it. Rates are from harmonic transition-state theory with quantum modes and no thermal expansion, times Skodje and Truhlar's tunnelling factor for a parabolic barrier. A prefactor is one saddle's rate divided by exp(−barrier/kT), so it includes the zero-point energy, which the barrier leaves out. Every method's rate has r²SCAN's prefactor, in which any other mode within 15 cm⁻¹ of zero counts as 15. Two sites of a cell that give the same values, as where they lead to one form, count once. The methods share their sites, so they can agree on a difference that is only the sites' scatter, and the margin is only about one standard error of a difference. Against the RPA at the same structures, 36 barriers of defects with H were on average 12% lower in r²SCAN, and 7 to 8% in HSE06 and DD-PBE0, while HISS's scattered by 12%. For 24 of bare vacancies, the root mean square difference was 5% in HSE06 and DD-PBE0, 10% in r²SCAN and 14% in HISS. Converged again in cells eight times as large, in r²SCAN at the lower cutoff, 61 barriers moved by 0.10 eV (root mean square; 12% of their mean), and most where the defect rearranges the film widely. Nine more had saddles whose filled level lay over r²SCAN's conduction edge or within 0.3 eV of it, and at least four of those ionised. Even with their electrons kept at the defect, the nine fell by 25% on average (17% in HSE06 at those structures), and two by over 75%. We found no measurement of single hops in a film, or of H⁻'s, so only H⁺'s long-range diffusion was tested. For H⁺ in crystalline In₂O₃, HSE06's diffusivity at 450 °C was 6 times the measured one, within our bar of 30 times, but its activation energy was 44% (0.21 eV) too high, which misses our bar of 25%. In amorphous InGaZnO₄, HSE06's diffusivity (a geometric mean of eight cells) was off from four measured ones by a factor of 12 (from the logarithms' root mean square), within the bar of 30, being about 12 times too low at 100 °C and 19 times too high at 400. Its activation energy was 54% (0.44 eV) over the slope through those four, which misses the bar of 25%, and the other methods' were 46 to 68% over. The search was widened after the first comparison, in which HSE06 had a factor of 14 and 61%. The four are from one study, by way of a later paper's figure, of films rich in H whose ratio we took to be 1:1:1, and don't lie on one line: deuterium's slope up to 200 °C is 0.89 eV, and H's from 300 °C is 1.29. In crystalline ZnO, where we set no bar as measured slopes disagree, HSE06's diffusivity at 300 °C was about 85 times two measured ones, which traps may lower. Models of films' anneals and transistors' drift that were built on like calculations have missed their tests against measurements."], "members": [{"member": "In:Ga:Zn = 0:2:1, cooled at 10 K/ps", "note": "Over 19 of 32 sites, with a standard error of about 0.72.", "r²SCAN": 2.6, "HSE06": 2.0, "DD-PBE0": 1.4, "HISS": 0.5, "HSE06, relaxed": 2.0}, {"member": "In:Ga:Zn = 1:2:1, cooled at 10 K/ps", "note": "Over 14 of 32 sites, with a standard error of about 0.69. In r²SCAN the defect would probably ionise first at 1 of them, and the hop is shallow at 5 of them, where a larger cell would probably lower its barrier.", "HSE06": 4.9, "DD-PBE0": 4.5, "HISS": 3.5, "HSE06, relaxed": 4.9}, {"member": "In:Ga:Zn = 2:2:1, cooled at 10 K/ps", "note": "Over 11 of 32 sites, with a standard error of about 0.54. In r²SCAN the defect would probably ionise first at 1 of them, and the hop is shallow at 7 of them, where a larger cell would probably lower its barrier.", "HSE06": 5.0, "DD-PBE0": 4.7, "HISS": 3.3, "HSE06, relaxed": 5.0}, {"member": "In:Ga:Zn = 3:2:1, cooled at 10 K/ps", "note": "Over 13 of 32 sites, with a standard error of about 0.60. In r²SCAN the defect would probably ionise first at 3 of them, and the hop is shallow at 7 of them, where a larger cell would probably lower its barrier.", "HSE06": 6.7, "DD-PBE0": 6.5, "HISS": 5.1, "HSE06, relaxed": 6.7}], "agreement": {"margin": 1.02, "all methods": {"on_each_member's_sign": {"agree": 3, "disagree": 0, "too_close_to_tell": 1}, "on_each_pair's_order": {"agree": 5, "disagree": 0, "too_close_to_tell": 1}}, "DD-PBE0 against HSE06": {"on_each_member's_sign": {"agree": 4, "disagree": 0}, "on_each_pair's_order": {"agree": 5, "disagree": 0, "too_close_to_tell": 1}, "mean_difference": -0.375, "mean_absolute_difference_as_percent_of_the_mean_size": 8.1, "mean_absolute_difference_in_changes_between_members_as_percent_of_their_mean_size": 9.2}, "HISS against HSE06": {"on_each_member's_sign": {"agree": 3, "disagree": 0, "too_close_to_tell": 1}, "on_each_pair's_order": {"agree": 5, "disagree": 0, "too_close_to_tell": 1}, "mean_difference": -1.55, "mean_absolute_difference_as_percent_of_the_mean_size": 33.3, "mean_absolute_difference_in_changes_between_members_as_percent_of_their_mean_size": 7.0}, "HSE06, relaxed against HSE06": {"on_each_member's_sign": {"agree": 4, "disagree": 0}, "on_each_pair's_order": {"agree": 5, "disagree": 0, "too_close_to_tell": 1}, "mean_difference": 0.0, "mean_absolute_difference_as_percent_of_the_mean_size": 0.0, "mean_absolute_difference_in_changes_between_members_as_percent_of_their_mean_size": 0.0}}}]}